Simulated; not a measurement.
{"material": "Ca in hcp Co at 450 K", "family": "solutes at the grain boundaries of liners, plugs and other chip metals", "design": {"metal": "hcp Co", "solute": "Ca", "kelvin": 450}, "subject": "A solute's segregation to high-angle grain boundaries of a metal", "method": "The DFT code: r²SCAN with PAW at 420 eV and Gaussian smearing of 0.2 eV, extrapolated to none, with spin where the host is Co, and a starting spin on solutes that may keep one. One solute lies in a crystal of 96 to 128 atoms, or at one of three high-angle boundaries in a periodic bicrystal of 80 to 112. The learned potential PET-OMat (or PET-MAD, for Ti, and for O and F in Co, Mo and W) picks up to four sites at each, and DFT relaxes them. The boundaries' widths, the harmonic vibrations and the thermal expansion come from such a potential. White and Coghlan's isotherm combines the sites. Each energy is corrected, from DFT's stress, for the strain that the cell would release if the grain could swell or the boundary widen. The boundary's stiffness is the potential's.", "check_against_measurements": {"summary": "No usable free energy of one solute was found measured in any of these metals, so the checks are on others. On fourteen pairs in Cu, Ni, Al, Pt and Nb, the change between two solutes was 0.28 eV off, against 0.46 for predicting no change, and on ten in Fe it was 0.55 against 0.35, mostly since P and S were 1.1 and 0.7 eV too strong, with nearly every large change in the right direction. The measured values were about 0.6 of ours, so the error grows with the strength. Four pairs in hcp metals were checked, which is too few for a verdict. Ca and Y in Mg (−0.37 and −0.25 eV) were near the −0.32 and −0.27 that we derived from single boundaries' profiles (Mouhib 2024, whose own value from the peak is about −0.16, and Robson 2016). Co and Cr in Zr were too strong by 1.2 and 0.5 eV, against tracer diffusion's −0.07 and 0 (Corvalán Moya 2007), and the cause is unchecked. In an as-grown Ru film, which needn't be at equilibrium, one impurity that segregates in our calculation wasn't enriched at the boundaries (Wang and co-workers). Nothing checks the deepest site or the added volume, and the clean boundaries' energies, which the reports print, failed a check against hot metals, by threefold in W and Mo.", "properties": {"free energy of segregation to the boundaries": {"bar": "unchecked", "least_change_taken_as_resolved": "0.7 eV"}}, "failed": {"a clean boundary's energy": "an error in a change of 0.60 in the logarithm, against a bar of 0.30 and 0.50 for predicting no change"}}, "limits": "Three ordered boundaries stand for a polycrystal's. The sites fill independently, so solutes neither attract nor repel one another, beyond their own images 5 to 10 Å away. Whether the solute would dissolve or precipitate isn't tested. A site is set aside if the boundary rebuilds around it and stays so without the solute. In the small cell one grain can slide about 1 Å towards a solute. Such sites are kept, and their number is rough. A solute with no preference comes out near −0.05 eV, since the sites that are counted can make several monolayers. The boundaries in Ti, hcp Co and Au include twins or other boundaries of low energy, since some that are more general rebuild in the potential. r²SCAN in the DFT code gives hcp Co a fault of −75 mJ/m², against a measured 27 (Korner 1983), and magnetises Pd, which is held nonmagnetic here. The causes are unchecked. A solute with spin starts from one state in each cell, and no lower one is sought. In test cells of non-magnetic metals, of which only Cu's had a grain boundary, other starts lowered none by more than 0.13 eV, except Co in Au (0.7 eV). At the twist boundaries of Ti and hcp Co, the k-mesh lacks some of the cell's symmetry along its long axis, which the DFT code may warn of. The effect wasn't measured.", "values": [{"property": "volume that one dissolved atom adds", "value": 13.019, "unit": "Å³"}, {"property": "free energy of segregation to the boundaries", "value": -1.506, "unit": "eV"}, {"property": "segregation energy at the deepest site that was calculated", "value": -1.4, "unit": "eV"}], "free_energy_of_segregation_eV_by_kelvin": {"400": -1.495, "500": -1.517, "600": -1.539, "700": -1.561, "800": -1.583, "900": -1.606}, "report": "Co is hcp here, with a = 2.471 Å, c = 4.017 Å and a bulk modulus of 233 GPa, and is ferromagnetic, with 1.88 µB an atom.\nIn the grain, Ca (in place of one Co, 12 neighbours at 2.60–2.63 Å and the next at 3.43, -0.2 µB) changes the volume by +13.02 Å³, or +123% of one Co atom's. The learned potential PET-OMat relaxed that cell, and r²SCAN relaxed it further.\nThe energy to move one Ca from the grain to each site, without vibrations, so that a negative one attracts it. The learned potential PET-OMat picked and first relaxed these sites, and r²SCAN in the DFT code relaxed them further wherever its forces asked for that. A site's number names a place in that clean boundary, and is the same for every solute in this metal. Its count can take in other sites that are nearly alike.\n  (11-22) twin, clean 0.46 J/m² at 0 K:\n    -1.40 eV, counted as 19.8 sites/nm² (in place of one Co, with the grains slid, 16 neighbours at 2.50–3.32 Å and the next at 3.76)\n    -1.05 eV, counted as 19.8 sites/nm² (in place of one Co, 0.4 Å from site 1, with like sites only 2.31 Å apart, 12 neighbours at 2.53–2.94 Å and the next at 3.19)\n    -0.87 eV, counted as 9.9 sites/nm² (in place of one Co, 0.2 Å from site 3, with like sites only 2.48 Å apart, 12 neighbours at 2.61–2.77 Å and the next at 3.27)\n    Sites set aside, since the metal stayed rebuilt in the potential once the solute was gone: 2.\n  (10-13) twin, clean 0.31 J/m² at 0 K:\n    -0.98 eV, counted as 5.3 sites/nm² (in place of one Co, 0.1 Å from site 4, with like sites only 2.47 Å apart, 12 neighbours at 2.58–2.75 Å and the next at 3.37)\n    -0.60 eV, counted as 5.3 sites/nm² (in place of one Co, 0.3 Å from site 1, with like sites only 2.33 Å apart, 11 neighbours at 2.46–2.78 Å and the next at 3.19)\n    -0.54 eV, counted as 5.3 sites/nm² (in place of one Co, 0.3 Å from site 1, with like sites only 2.33 Å apart, 11 neighbours at 2.45–2.77 Å and the next at 3.21)\n  Σ7(0001) twist, clean 0.39 J/m² at 0 K:\n    -1.04 eV, counted as 16.2 sites/nm² (in place of one Co, 0.4 Å from site 1, with like sites only 2.26 Å apart, 10 neighbours at 2.41–2.72 Å and the next at 3.13)\n    Sites set aside, since the metal stayed rebuilt in the potential once the solute was gone: 1.\nTo the three boundaries together, at 450 K and a quarter of a monolayer, the free energy of segregation is -1.51 eV. It would be -1.32 without the vibrations and thermal expansion, which are the learned potential's, on the structures that it relaxed.", "cells": [{"cell": "clean grain", "dft_version": "0.2.0", "k_mesh": [7, 7, 5], "energy_eV": -492626.2541884353, "stress_GPa": [[-0.0817, 0.0, -0.0], [0.0, -0.0817, -0.0], [-0.0, -0.0, -0.3744]], "total_site_moment_bohr_magnetons": 180.86, "start_made_by": "the ideal lattice", "start_angstrom": {"symbols": ["Co", "Co", "Co", "Co", "Co", "Co", "Co", "Co", "Co", "Co", "Co", "Co", "Co", "Co", "Co", "Co", "Co", "Co", "Co", "Co", "Co", "Co", "Co", "Co", "Co", "Co", "Co", "Co", "Co", "Co", "Co", "Co", "Co", "Co", "Co", "Co", "Co", "Co", "Co", "Co", "Co", "Co", "Co", "Co", "Co", "Co", "Co", "Co", "Co", "Co", "Co", "Co", "Co", "Co", "Co", "Co", "Co", "Co", "Co", "Co", "Co", "Co", "Co", "Co", "Co", "Co", "Co", "Co", "Co", "Co", "Co", "Co", "Co", "Co", "Co", "Co", "Co", "Co", "Co", "Co", "Co", "Co", "Co", "Co", "Co", "Co", "Co", "Co", "Co", "Co", "Co", "Co", "Co", "Co", "Co", "Co"], "cell": [[9.8848, 0.0, 0.0], [-4.9424, 8.560488, 0.0], [0.0, 0.0, 12.0507]], "positions": [[0.0, 0.0, 0.0], [0.0, 1.426748, 2.00845], [0.0, 0.0, 4.0169], [0.0, 1.426748, 6.02535], [0.0, 0.0, 8.0338], [0.0, 1.426748, 10.04225], [-1.2356, 2.140122, 0.0], [-1.2356, 3.56687, 2.00845], [-1.2356, 2.140122, 4.0169], [-1.2356, 3.56687, 6.02535], [-1.2356, 2.140122, 8.0338], [-1.2356, 3.56687, 10.04225], [-2.4712, 4.280244, 0.0], [-2.4712, 5.706992, 2.00845], [-2.4712, 4.280244, 4.0169], [-2.4712, 5.706992, 6.02535], [-2.4712, 4.280244, 8.0338], [-2.4712, 5.706992, 10.04225], [-3.7068, 6.420366, 0.0], [-3.7068, 7.847114, 2.00845], [-3.7068, 6.420366, 4.0169], [-3.7068, 7.847114, 6.02535], [-3.7068, 6.420366, 8.0338], [-3.7068, 7.847114, 10.04225], [2.4712, 0.0, 0.0], [2.4712, 1.426748, 2.00845], [2.4712, 0.0, 4.0169], [2.4712, 1.426748, 6.02535], [2.4712, 0.0, 8.0338], [2.4712, 1.426748, 10.04225], [1.2356, 2.140122, 0.0], [1.2356, 3.56687, 2.00845], [1.2356, 2.140122, 4.0169], [1.2356, 3.56687, 6.02535], [1.2356, 2.140122, 8.0338], [1.2356, 3.56687, 10.04225], [0.0, 4.280244, 0.0], [0.0, 5.706992, 2.00845], [0.0, 4.280244, 4.0169], [0.0, 5.706992, 6.02535], [0.0, 4.280244, 8.0338], [0.0, 5.706992, 10.04225], [-1.2356, 6.420366, 0.0], [-1.2356, 7.847114, 2.00845], [-1.2356, 6.420366, 4.0169], [-1.2356, 7.847114, 6.02535], [-1.2356, 6.420366, 8.0338], [-1.2356, 7.847114, 10.04225], [4.9424, 0.0, 0.0], [4.9424, 1.426748, 2.00845], [4.9424, 0.0, 4.0169], [4.9424, 1.426748, 6.02535], [4.9424, 0.0, 8.0338], [4.9424, 1.426748, 10.04225], [3.7068, 2.140122, 0.0], [3.7068, 3.56687, 2.00845], [3.7068, 2.140122, 4.0169], [3.7068, 3.56687, 6.02535], [3.7068, 2.140122, 8.0338], [3.7068, 3.56687, 10.04225], [2.4712, 4.280244, 0.0], [2.4712, 5.706992, 2.00845], [2.4712, 4.280244, 4.0169], [2.4712, 5.706992, 6.02535], [2.4712, 4.280244, 8.0338], [2.4712, 5.706992, 10.04225], [1.2356, 6.420366, 0.0], [1.2356, 7.847114, 2.00845], [1.2356, 6.420366, 4.0169], [1.2356, 7.847114, 6.02535], [1.2356, 6.420366, 8.0338], [1.2356, 7.847114, 10.04225], [7.4136, 0.0, 0.0], [7.4136, 1.426748, 2.00845], [7.4136, 0.0, 4.0169], [7.4136, 1.426748, 6.02535], [7.4136, 0.0, 8.0338], [7.4136, 1.426748, 10.04225], [6.178, 2.140122, 0.0], [6.178, 3.56687, 2.00845], [6.178, 2.140122, 4.0169], [6.178, 3.56687, 6.02535], [6.178, 2.140122, 8.0338], [6.178, 3.56687, 10.04225], [4.9424, 4.280244, 0.0], [4.9424, 5.706992, 2.00845], [4.9424, 4.280244, 4.0169], [4.9424, 5.706992, 6.02535], [4.9424, 4.280244, 8.0338], [4.9424, 5.706992, 10.04225], [3.7068, 6.420366, 0.0], [3.7068, 7.847114, 2.00845], [3.7068, 6.420366, 4.0169], [3.7068, 7.847114, 6.02535], [3.7068, 6.420366, 8.0338], [3.7068, 7.847114, 10.04225]]}, "relaxed_by_dft_angstrom": {"symbols": ["Co", "Co", "Co", "Co", "Co", "Co", "Co", "Co", "Co", "Co", "Co", "Co", "Co", "Co", "Co", "Co", "Co", "Co", "Co", "Co", "Co", "Co", "Co", "Co", "Co", "Co", "Co", "Co", "Co", "Co", "Co", "Co", "Co", "Co", "Co", "Co", "Co", "Co", "Co", "Co", "Co", "Co", "Co", "Co", "Co", "Co", "Co", "Co", "Co", "Co", "Co", "Co", "Co", "Co", "Co", "Co", "Co", "Co", "Co", "Co", "Co", "Co", "Co", "Co", "Co", "Co", "Co", "Co", "Co", "Co", "Co", "Co", "Co", "Co", "Co", "Co", "Co", "Co", "Co", "Co", "Co", "Co", "Co", "Co", "Co", "Co", "Co", "Co", "Co", "Co", "Co", "Co", "Co", "Co", "Co", "Co"], "cell": [[9.8848, 0.0, 0.0], [-4.9424, 8.560488, 0.0], [0.0, 0.0, 12.0507]], "positions": [[-0.0, 0.0, -0.0], [-0.0, 1.426748, 2.00845], [-0.0, 0.0, 4.0169], [-0.0, 1.426748, 6.02535], [-0.0, 0.0, 8.0338], [-0.0, 1.426748, 10.04225], [-1.2356, 2.140122, -0.0], [-1.2356, 3.56687, 2.00845], [-1.2356, 2.140122, 4.0169], [-1.2356, 3.56687, 6.02535], [-1.2356, 2.140122, 8.0338], [-1.2356, 3.56687, 10.04225], [-2.4712, 4.280244, -0.0], [-2.4712, 5.706992, 2.00845], [-2.4712, 4.280244, 4.0169], [-2.4712, 5.706992, 6.02535], [-2.4712, 4.280244, 8.0338], [-2.4712, 5.706992, 10.04225], [-3.7068, 6.420366, -0.0], [-3.7068, 7.847114, 2.00845], [-3.7068, 6.420366, 4.0169], [-3.7068, 7.847114, 6.02535], [-3.7068, 6.420366, 8.0338], [-3.7068, 7.847114, 10.04225], [2.4712, 0.0, -0.0], [2.4712, 1.426748, 2.00845], [2.4712, 0.0, 4.0169], [2.4712, 1.426748, 6.02535], [2.4712, 0.0, 8.0338], [2.4712, 1.426748, 10.04225], [1.2356, 2.140122, -0.0], [1.2356, 3.56687, 2.00845], [1.2356, 2.140122, 4.0169], [1.2356, 3.56687, 6.02535], [1.2356, 2.140122, 8.0338], [1.2356, 3.56687, 10.04225], [-0.0, 4.280244, -0.0], [-0.0, 5.706992, 2.00845], [-0.0, 4.280244, 4.0169], [-0.0, 5.706992, 6.02535], [-0.0, 4.280244, 8.0338], [-0.0, 5.706992, 10.04225], [-1.2356, 6.420366, -0.0], [-1.2356, 7.847114, 2.00845], [-1.2356, 6.420366, 4.0169], [-1.2356, 7.847114, 6.02535], [-1.2356, 6.420366, 8.0338], [-1.2356, 7.847114, 10.04225], [4.9424, 0.0, -0.0], [4.9424, 1.426748, 2.00845], [4.9424, 0.0, 4.0169], [4.9424, 1.426748, 6.02535], [4.9424, 0.0, 8.0338], [4.9424, 1.426748, 10.04225], [3.7068, 2.140122, -0.0], [3.7068, 3.56687, 2.00845], [3.7068, 2.140122, 4.0169], [3.7068, 3.56687, 6.02535], [3.7068, 2.140122, 8.0338], [3.7068, 3.56687, 10.04225], [2.4712, 4.280244, -0.0], [2.4712, 5.706992, 2.00845], [2.4712, 4.280244, 4.0169], [2.4712, 5.706992, 6.02535], [2.4712, 4.280244, 8.0338], [2.4712, 5.706992, 10.04225], [1.2356, 6.420366, -0.0], [1.2356, 7.847114, 2.00845], [1.2356, 6.420366, 4.0169], [1.2356, 7.847114, 6.02535], [1.2356, 6.420366, 8.0338], [1.2356, 7.847114, 10.04225], [7.4136, 0.0, -0.0], [7.4136, 1.426748, 2.00845], [7.4136, 0.0, 4.0169], [7.4136, 1.426748, 6.02535], [7.4136, 0.0, 8.0338], [7.4136, 1.426748, 10.04225], [6.178, 2.140122, -0.0], [6.178, 3.56687, 2.00845], [6.178, 2.140122, 4.0169], [6.178, 3.56687, 6.02535], [6.178, 2.140122, 8.0338], [6.178, 3.56687, 10.04225], [4.9424, 4.280244, -0.0], [4.9424, 5.706992, 2.00845], [4.9424, 4.280244, 4.0169], [4.9424, 5.706992, 6.02535], [4.9424, 4.280244, 8.0338], [4.9424, 5.706992, 10.04225], [3.7068, 6.420366, -0.0], [3.7068, 7.847114, 2.00845], [3.7068, 6.420366, 4.0169], [3.7068, 7.847114, 6.02535], [3.7068, 6.420366, 8.0338], [3.7068, 7.847114, 10.04225]]}}, {"cell": "grain with one Ca", "site": "in place of one Co, 12 neighbours at 2.60–2.63 Å and the next at 3.43, -0.2 µB", "energy_from_the_grain_eV": 0.0, "dft_version": "0.2.0", "k_mesh": [7, 7, 5], "energy_eV": -489313.0868952546, "stress_GPa": [[-2.9011, -0.0, -0.0], [-0.0, -2.9011, -0.0], [-0.0, -0.0, -3.6444]], "total_site_moment_bohr_magnetons": 177.98, "start_made_by": "relaxation in the learned potential PET-OMat", "start_angstrom": {"symbols": ["Ca", "Co", "Co", "Co", "Co", "Co", "Co", "Co", "Co", "Co", "Co", "Co", "Co", "Co", "Co", "Co", "Co", "Co", "Co", "Co", "Co", "Co", "Co", "Co", "Co", "Co", "Co", "Co", "Co", "Co", "Co", "Co", "Co", "Co", "Co", "Co", "Co", "Co", "Co", "Co", "Co", "Co", "Co", "Co", "Co", "Co", "Co", "Co", "Co", "Co", "Co", "Co", "Co", "Co", "Co", "Co", "Co", "Co", "Co", "Co", "Co", "Co", "Co", "Co", "Co", "Co", "Co", "Co", "Co", "Co", "Co", "Co", "Co", "Co", "Co", "Co", "Co", "Co", "Co", "Co", "Co", "Co", "Co", "Co", "Co", "Co", "Co", "Co", "Co", "Co", "Co", "Co", "Co", "Co", "Co", "Co"], "cell": [[9.8848, 0.0, 0.0], [-4.9424, 8.560488, 0.0], [0.0, 0.0, 12.0507]], "positions": [[0.000944, 0.003896, 0.004883], [0.000944, 1.49878, 2.14691], [0.000944, 0.003896, 4.040901], [0.000944, 1.434758, 6.030233], [0.000944, 0.003896, 8.019565], [0.000944, 1.49878, 9.913556], [-1.280961, 2.254815, 0.004883], [-1.235669, 3.582271, 2.03093], [-1.250563, 2.152243, 4.048564], [-1.233753, 3.578243, 6.030233], [-1.250563, 2.152243, 8.011902], [-1.235669, 3.582271, 10.029536], [-2.462508, 4.288614, 0.004883], [-2.460799, 5.704259, 2.03093], [-2.473025, 4.282542, 4.029532], [-2.463329, 5.707932, 6.030233], [-2.473025, 4.282542, 8.030934], [-2.460799, 5.704259, 10.029536], [-3.633056, 6.328763, 0.004883], [-3.646849, 7.816943, 2.14691], [-3.706687, 6.406374, 4.048564], [-3.702294, 7.848954, 6.030233], [-3.706687, 6.406374, 8.011902], [-3.646849, 7.816943, 9.913556], [2.591249, -0.0114, 0.004883], [2.446425, 1.415795, 1.985856], [2.48722, 0.01356, 4.048564], [2.479737, 1.435028, 6.030233], [2.48722, 0.01356, 8.011902], [2.446425, 1.415795, 10.07461], [1.28285, 2.254815, 0.004883], [1.237558, 3.582271, 2.03093], [1.252451, 2.152243, 4.048564], [1.235641, 3.578243, 6.030233], [1.252451, 2.152243, 8.011902], [1.237558, 3.582271, 10.029536], [0.000944, 4.29774, 0.004883], [0.000944, 5.710888, 2.021275], [0.000944, 4.285624, 4.028214], [0.000944, 5.710888, 6.030233], [0.000944, 4.285624, 8.032252], [0.000944, 5.710888, 10.039191], [-1.222878, 6.417463, 0.004883], [-1.224186, 7.846136, 2.03093], [-1.233371, 6.423521, 4.028214], [-1.228632, 7.84649, 6.030233], [-1.233371, 6.423521, 8.032252], [-1.224186, 7.846136, 10.029536], [4.943344, -0.00505, 0.004883], [4.943344, 1.428289, 2.01475], [4.943344, 0.007094, 4.029532], [4.943344, 1.43441, 6.030233], [4.943344, 0.007094, 8.030934], [4.943344, 1.428289, 10.045716], [3.715646, 2.148581, 0.004883], [3.705704, 3.571944, 2.01475], [3.708325, 2.144354, 4.010692], [3.711005, 3.568884, 6.030233], [3.708325, 2.144354, 8.049774], [3.705704, 3.571944, 10.045716], [2.464397, 4.288614, 0.004883], [2.462688, 5.704259, 2.03093], [2.474913, 4.282542, 4.029532], [2.465218, 5.707932, 6.030233], [2.474913, 4.282542, 8.030934], [2.462688, 5.704259, 10.029536], [1.224767, 6.417463, 0.004883], [1.226075, 7.846136, 2.03093], [1.23526, 6.423521, 4.028214], [1.230521, 7.84649, 6.030233], [1.23526, 6.423521, 8.032252], [1.226075, 7.846136, 10.029536], [7.295439, -0.0114, 0.004883], [7.440264, 1.415795, 1.985856], [7.399468, 0.01356, 4.048564], [7.406952, 1.435028, 6.030233], [7.399468, 0.01356, 8.011902], [7.440264, 1.415795, 10.07461], [6.171042, 2.148581, 0.004883], [6.180984, 3.571944, 2.01475], [6.178363, 2.144354, 4.010692], [6.175683, 3.568884, 6.030233], [6.178363, 2.144354, 8.049774], [6.180984, 3.571944, 10.045716], [4.943344, 4.275016, 0.004883], [4.943344, 5.740587, 1.985856], [4.943344, 4.28347, 4.010692], [4.943344, 5.702121, 6.030233], [4.943344, 4.28347, 8.049774], [4.943344, 5.740587, 10.07461], [3.634945, 6.328763, 0.004883], [3.648737, 7.816943, 2.14691], [3.708575, 6.406374, 4.048564], [3.704182, 7.848954, 6.030233], [3.708575, 6.406374, 8.011902], [3.648737, 7.816943, 9.913556]]}, "relaxed_by_dft_angstrom": {"symbols": ["Ca", "Co", "Co", "Co", "Co", "Co", "Co", "Co", "Co", "Co", "Co", "Co", "Co", "Co", "Co", "Co", "Co", "Co", "Co", "Co", "Co", "Co", "Co", "Co", "Co", "Co", "Co", "Co", "Co", "Co", "Co", "Co", "Co", "Co", "Co", "Co", "Co", "Co", "Co", "Co", "Co", "Co", "Co", "Co", "Co", "Co", "Co", "Co", "Co", "Co", "Co", "Co", "Co", "Co", "Co", "Co", "Co", "Co", "Co", "Co", "Co", "Co", "Co", "Co", "Co", "Co", "Co", "Co", "Co", "Co", "Co", "Co", "Co", "Co", "Co", "Co", "Co", "Co", "Co", "Co", "Co", "Co", "Co", "Co", "Co", "Co", "Co", "Co", "Co", "Co", "Co", "Co", "Co", "Co", "Co", "Co"], "cell": [[9.8848, 0.0, 0.0], [-4.9424, 8.560488, 0.0], [0.0, 0.0, 12.0507]], "positions": [[0.000944, 0.003897, 0.004883], [0.000944, 1.499978, 2.164094], [0.000944, 0.003897, 4.052789], [0.000944, 1.44394, 6.030233], [0.000944, 0.003897, 8.007677], [0.000944, 1.499978, 9.896372], [-1.280817, 2.270757, 0.004883], [-1.236781, 3.589645, 2.030246], [-1.256109, 2.152674, 4.047285], [-1.231883, 3.580389, 6.030233], [-1.256109, 2.152674, 8.013181], [-1.236781, 3.589645, 10.03022], [-2.466191, 4.286487, 0.004883], [-2.454969, 5.699609, 2.030246], [-2.473929, 4.28202, 4.037447], [-2.460536, 5.708478, 6.030233], [-2.473929, 4.28202, 8.023019], [-2.454969, 5.699609, 10.03022], [-3.619178, 6.320917, 0.004883], [-3.645812, 7.816344, 2.164094], [-3.709086, 6.401356, 4.047285], [-3.694341, 7.844363, 6.030233], [-3.709086, 6.401356, 8.013181], [-3.645812, 7.816344, 9.896372], [2.604983, -0.019496, 0.004883], [2.436856, 1.410271, 1.972395], [2.490366, 0.018148, 4.047285], [2.480446, 1.435438, 6.030233], [2.490366, 0.018148, 8.013181], [2.436856, 1.410271, 10.088071], [1.282706, 2.270757, 0.004883], [1.23867, 3.589645, 2.030246], [1.257997, 2.152674, 4.047285], [1.233772, 3.580389, 6.030233], [1.257997, 2.152674, 8.013181], [1.23867, 3.589645, 10.03022], [0.000944, 4.315805, 0.004883], [0.000944, 5.710889, 2.038606], [0.000944, 4.282182, 4.036398], [0.000944, 5.710889, 6.030233], [0.000944, 4.282182, 8.024068], [0.000944, 5.710889, 10.02186], [-1.207233, 6.40843, 0.004883], [-1.217244, 7.843412, 2.030246], [-1.236352, 6.425242, 4.036398], [-1.227708, 7.843798, 6.030233], [-1.236352, 6.425242, 8.024068], [-1.217244, 7.843412, 10.03022], [4.943344, -0.000797, 0.004883], [4.943344, 1.430611, 2.015338], [4.943344, 0.008138, 4.037447], [4.943344, 1.433599, 6.030233], [4.943344, 0.008138, 8.023019], [4.943344, 1.430611, 10.045128], [3.72819, 2.155823, 0.004883], [3.707716, 3.570783, 2.015338], [3.711293, 2.146067, 4.008947], [3.710303, 3.569289, 6.030233], [3.711293, 2.146067, 8.051519], [3.707716, 3.570783, 10.045128], [2.468079, 4.286487, 0.004883], [2.456858, 5.699609, 2.030246], [2.475818, 4.28202, 4.037447], [2.462424, 5.708478, 6.030233], [2.475818, 4.28202, 8.023019], [2.456858, 5.699609, 10.03022], [1.209122, 6.40843, 0.004883], [1.219132, 7.843412, 2.030246], [1.23824, 6.425242, 4.036398], [1.229597, 7.843798, 6.030233], [1.23824, 6.425242, 8.024068], [1.219132, 7.843412, 10.03022], [7.281705, -0.019496, 0.004883], [7.449832, 1.410271, 1.972395], [7.396322, 0.018148, 4.047285], [7.406242, 1.435438, 6.030233], [7.396322, 0.018148, 8.013181], [7.449832, 1.410271, 10.088071], [6.158498, 2.155823, 0.004883], [6.178973, 3.570783, 2.015338], [6.175396, 2.146067, 4.008947], [6.176386, 3.569289, 6.030233], [6.175396, 2.146067, 8.051519], [6.178973, 3.570783, 10.045128], [4.943344, 4.260532, 0.004883], [4.943344, 5.751636, 1.972395], [4.943344, 4.280043, 4.008947], [4.943344, 5.701302, 6.030233], [4.943344, 4.280043, 8.051519], [4.943344, 5.751636, 10.088071], [3.621066, 6.320917, 0.004883], [3.6477, 7.816344, 2.164094], [3.710975, 6.401356, 4.047285], [3.69623, 7.844363, 6.030233], [3.710975, 6.401356, 8.013181], [3.6477, 7.816344, 9.896372]]}}, {"cell": "clean (11-22) twin boundary", "dft_version": "0.2.0", "k_mesh": [5, 5, 2], "energy_eV": -410519.5424346271, "stress_GPa": [[1.3604, -0.0, -0.0], [-0.0, 0.4799, -0.1752], [-0.0, -0.1752, 0.0908]], "total_site_moment_bohr_magnetons": 152.52, "start_made_by": "relaxation in the learned potential PET-OMat", "start_angstrom": {"symbols": ["Co", "Co", "Co", "Co", "Co", "Co", "Co", "Co", "Co", "Co", "Co", "Co", "Co", "Co", "Co", "Co", "Co", "Co", "Co", "Co", "Co", "Co", "Co", "Co", "Co", "Co", "Co", "Co", "Co", "Co", "Co", "Co", "Co", "Co", "Co", "Co", "Co", "Co", "Co", "Co", "Co", "Co", "Co", "Co", "Co", "Co", "Co", "Co", "Co", "Co", "Co", "Co", "Co", "Co", "Co", "Co", "Co", "Co", "Co", "Co", "Co", "Co", "Co", "Co", "Co", "Co", "Co", "Co", "Co", "Co", "Co", "Co", "Co", "Co", "Co", "Co", "Co", "Co", "Co", "Co"], "cell": [[4.280244, 4.716176, -0.0], [-4.280244, 4.716176, -0.0], [0.0, 0.786029, 21.322806]], "positions": [[0.723944, 2.575243, 16.57412], [1.429356, 4.933331, 16.57412], [-1.423323, 6.639956, 17.659697], [-0.703622, 8.998044, 17.659697], [-3.556902, 5.983425, 18.693677], [1.429957, 3.625337, 18.693677], [2.86173, 5.321001, 19.757704], [-0.70843, 7.679089, 19.757704], [0.722395, 4.665199, 20.803039], [-2.849339, 7.023287, 20.803039], [2.862517, 3.218918, 0.538792], [-0.709217, 5.577006, 0.538792], [0.721608, 2.563116, 1.584127], [-2.848552, 4.921204, 1.584127], [-1.41678, 6.616868, 2.648154], [3.570079, 4.25878, 2.648154], [0.716799, 1.244161, 3.682134], [1.4365, 3.602249, 3.682134], [-1.416178, 5.308874, 4.767712], [-0.710766, 7.666962, 4.767712], [3.580911, 5.60091, 15.579038], [-1.427612, 7.958998, 15.579038], [0.703545, 3.863299, 14.423604], [-2.830489, 6.221387, 14.423604], [-1.425213, 7.945922, 13.262714], [-0.701731, 5.587834, 13.262714], [0.724181, 2.568097, 12.275909], [1.429119, 4.926185, 12.275909], [-1.421159, 6.626844, 11.177672], [-0.705785, 8.984932, 11.177672], [0.718963, 1.257273, 10.164159], [1.434337, 3.615361, 10.164159], [-1.415941, 5.31602, 9.065922], [-0.711003, 7.674108, 9.065922], [0.714909, 4.65437, 8.079118], [1.438391, 2.296283, 8.079118], [2.843667, 4.020818, 6.918227], [-0.690367, 6.378906, 6.918227], [1.440789, 2.283207, 5.762793], [-3.567734, 4.641295, 5.762793], [0.723944, 7.291419, 16.57412], [-2.850888, 4.933331, 16.57412], [2.856921, 6.639956, 17.659697], [-0.703622, 4.281868, 17.659697], [0.723342, 5.983425, 18.693677], [1.429957, 8.341513, 18.693677], [-1.418514, 5.321001, 19.757704], [-0.70843, 2.962913, 19.757704], [0.722395, 9.381375, 20.803039], [1.430905, 7.023287, 20.803039], [-1.417727, 3.218918, 0.538792], [-0.709217, 0.86083, 0.538792], [0.721608, 7.279292, 1.584127], [1.431692, 4.921204, 1.584127], [-1.41678, 1.900692, 2.648154], [-0.710165, 4.25878, 2.648154], [0.716799, 5.960337, 3.682134], [-2.843743, 3.602249, 3.682134], [2.864065, 5.308874, 4.767712], [-0.710766, 2.950786, 4.767712], [-0.699333, 5.60091, 15.579038], [-1.427612, 3.242822, 15.579038], [0.703545, 8.579475, 14.423604], [1.449755, 6.221387, 14.423604], [-1.425213, 3.229747, 13.262714], [3.578513, 5.587834, 13.262714], [0.724181, 7.284273, 12.275909], [-2.851125, 4.926185, 12.275909], [2.859085, 6.626844, 11.177672], [-0.705785, 4.268756, 11.177672], [0.718963, 5.973449, 10.164159], [-2.845907, 3.615361, 10.164159], [2.864303, 5.31602, 9.065922], [-0.711003, 2.957932, 9.065922], [-3.565335, 4.65437, 8.079118], [1.438391, 7.012458, 8.079118], [-1.436577, 4.020818, 6.918227], [-0.690367, 1.66273, 6.918227], [1.440789, 6.999383, 5.762793], [0.71251, 4.641295, 5.762793]]}, "relaxed_by_dft_angstrom": {"symbols": ["Co", "Co", "Co", "Co", "Co", "Co", "Co", "Co", "Co", "Co", "Co", "Co", "Co", "Co", "Co", "Co", "Co", "Co", "Co", "Co", "Co", "Co", "Co", "Co", "Co", "Co", "Co", "Co", "Co", "Co", "Co", "Co", "Co", "Co", "Co", "Co", "Co", "Co", "Co", "Co", "Co", "Co", "Co", "Co", "Co", "Co", "Co", "Co", "Co", "Co", "Co", "Co", "Co", "Co", "Co", "Co", "Co", "Co", "Co", "Co", "Co", "Co", "Co", "Co", "Co", "Co", "Co", "Co", "Co", "Co", "Co", "Co", "Co", "Co", "Co", "Co", "Co", "Co", "Co", "Co"], "cell": [[4.280244, 4.716176, 0.0], [-4.280244, 4.716176, 0.0], [0.0, 0.786029, 21.322806]], "positions": [[0.732962, 2.529974, 16.562484], [1.420337, 4.888062, 16.562484], [-1.426936, 6.599823, 17.658093], [-0.700009, 8.957911, 17.658093], [-3.56011, 5.962594, 18.68955], [1.433165, 3.604506, 18.68955], [2.861705, 5.31477, 19.758347], [-0.708406, 7.672858, 19.758347], [0.724321, 4.660887, 20.80102], [-2.851266, 7.018975, 20.80102], [2.864443, 3.22323, 0.540811], [-0.711144, 5.581318, 0.540811], [0.721583, 2.569347, 1.583484], [-2.848528, 4.927435, 1.583484], [-1.419988, 6.637699, 2.652281], [3.573287, 4.279611, 2.652281], [0.713186, 1.284294, 3.683738], [1.440113, 3.642382, 3.683738], [-1.40716, 5.354143, 4.779347], [-0.719785, 7.712231, 4.779347], [3.563577, 5.572901, 15.574572], [-1.410278, 7.930989, 15.574572], [0.697778, 3.814383, 14.421093], [-2.824722, 6.172471, 14.421093], [-1.410593, 7.943969, 13.262418], [-0.716351, 5.585881, 13.262418], [0.733114, 2.537089, 12.284213], [1.420186, 4.895177, 12.284213], [-1.429402, 6.611504, 11.176826], [-0.697543, 8.969592, 11.176826], [0.71072, 1.272613, 10.165005], [1.442579, 3.630701, 10.165005], [-1.407008, 5.347028, 9.057618], [-0.719936, 7.705116, 9.057618], [0.729529, 4.656324, 8.079413], [1.423771, 2.298236, 8.079413], [2.8379, 4.069734, 6.920738], [-0.6846, 6.427822, 6.920738], [1.423455, 2.311216, 5.76726], [-3.5504, 4.669304, 5.76726], [0.732962, 7.24615, 16.562484], [-2.859907, 4.888062, 16.562484], [2.853308, 6.599823, 17.658093], [-0.700009, 4.241735, 17.658093], [0.720134, 5.962594, 18.68955], [1.433165, 8.320682, 18.68955], [-1.418539, 5.31477, 19.758347], [-0.708406, 2.956682, 19.758347], [0.724321, 9.377063, 20.80102], [1.428978, 7.018975, 20.80102], [-1.415801, 3.22323, 0.540811], [-0.711144, 0.865142, 0.540811], [0.721583, 7.285523, 1.583484], [1.431716, 4.927435, 1.583484], [-1.419988, 1.921523, 2.652281], [-0.706957, 4.279611, 2.652281], [0.713186, 6.00047, 3.683738], [-2.840131, 3.642382, 3.683738], [2.873084, 5.354143, 4.779347], [-0.719785, 2.996055, 4.779347], [-0.716667, 5.572901, 15.574572], [-1.410278, 3.214813, 15.574572], [0.697778, 8.530559, 14.421093], [1.455522, 6.172471, 14.421093], [-1.410593, 3.227793, 13.262418], [3.563893, 5.585881, 13.262418], [0.733114, 7.253265, 12.284213], [-2.860058, 4.895177, 12.284213], [2.850842, 6.611504, 11.176826], [-0.697543, 4.253416, 11.176826], [0.71072, 5.988789, 10.165005], [-2.837665, 3.630701, 10.165005], [2.873236, 5.347028, 9.057618], [-0.719936, 2.98894, 9.057618], [-3.550715, 4.656324, 8.079413], [1.423771, 7.014412, 8.079413], [-1.442344, 4.069734, 6.920738], [-0.6846, 1.711646, 6.920738], [1.423455, 7.027392, 5.76726], [0.729844, 4.669304, 5.76726]]}}, {"cell": "(11-22) twin boundary with one Ca", "site": "in place of one Co, with the grains slid, 16 neighbours at 2.50–3.32 Å and the next at 3.76", "energy_from_the_grain_eV": -1.4, "dft_version": "0.2.0", "k_mesh": [5, 5, 2], "energy_eV": -407207.4980921862, "stress_GPa": [[-0.8526, -0.1495, 0.3781], [-0.1495, -5.9924, -1.11], [0.3781, -1.11, -6.4367]], "total_site_moment_bohr_magnetons": 151.24, "start_made_by": "relaxation in the learned potential PET-OMat", "start_angstrom": {"symbols": ["Co", "Co", "Co", "Co", "Co", "Co", "Co", "Co", "Co", "Co", "Co", "Co", "Co", "Co", "Co", "Co", "Co", "Co", "Co", "Co", "Co", "Co", "Co", "Co", "Co", "Co", "Co", "Co", "Co", "Co", "Co", "Co", "Co", "Co", "Co", "Co", "Co", "Co", "Co", "Co", "Co", "Co", "Co", "Co", "Co", "Co", "Co", "Co", "Co", "Co", "Co", "Co", "Co", "Co", "Co", "Co", "Co", "Co", "Co", "Co", "Co", "Co", "Co", "Co", "Co", "Co", "Co", "Co", "Co", "Co", "Co", "Co", "Ca", "Co", "Co", "Co", "Co", "Co", "Co", "Co"], "cell": [[4.280244, 4.716176, 0.0], [-4.280244, 4.716176, 0.0], [0.0, 0.786029, 21.322806]], "positions": [[0.733893, 2.493462, 16.595204], [1.424374, 4.856514, 16.594547], [-1.420128, 6.546717, 17.688097], [-0.691589, 8.90867, 17.685965], [-3.55183, 5.909378, 18.7058], [1.445544, 3.553021, 18.701778], [2.872909, 5.254726, 19.766534], [-0.69248, 7.615183, 19.762942], [0.7388, 4.595173, 20.798467], [-2.831793, 6.956319, 20.79614], [2.883372, 3.153871, 0.527634], [-0.688878, 5.513266, 0.522], [0.744274, 2.495422, 1.564197], [-2.824572, 4.852419, 1.559562], [-1.395913, 6.557354, 2.615644], [3.602492, 4.20071, 2.616348], [0.74481, 1.196861, 3.648362], [1.474459, 3.556366, 3.654091], [-1.368747, 5.272239, 4.726857], [-0.682086, 7.614826, 4.710921], [3.554063, 5.524158, 15.618613], [-1.403931, 7.881824, 15.629205], [0.698168, 3.855198, 14.47779], [-2.828354, 6.200503, 14.472129], [-1.432472, 8.063167, 13.344302], [-0.708549, 5.711515, 13.317411], [0.712147, 2.648567, 12.372136], [1.416481, 5.010386, 12.307131], [-1.45562, 6.750371, 11.264026], [-0.698603, 9.045632, 11.320063], [0.757801, 1.419454, 10.269007], [1.35, 3.697782, 10.275452], [-1.453788, 5.483458, 9.139168], [-0.765594, 7.692104, 9.106647], [0.580448, 4.797943, 8.056046], [1.356312, 2.551414, 8.092595], [2.929452, 3.976529, 6.763185], [-0.765754, 6.386548, 6.886712], [1.457882, 2.20475, 5.721449], [-3.514409, 4.541254, 5.687233], [0.73438, 7.208763, 16.594148], [-2.854851, 4.85304, 16.593202], [2.860166, 6.547755, 17.68905], [-0.692344, 4.192548, 17.68279], [0.727622, 5.909497, 18.705975], [1.445803, 8.268764, 18.701825], [-1.407335, 5.254439, 19.765452], [-0.692067, 2.899121, 19.762802], [0.739398, 9.311353, 20.798014], [1.448562, 6.955187, 20.795315], [-1.398751, 3.152199, 0.526742], [-0.6869, 0.797191, 0.523272], [0.741522, 7.205618, 1.562106], [1.459845, 4.851768, 1.558188], [-1.394275, 1.838878, 2.611666], [-0.677279, 4.208253, 2.605147], [0.742642, 5.8997, 3.64979], [-2.804929, 3.546052, 3.638537], [2.906034, 5.276492, 4.721747], [-0.692519, 2.938956, 4.690306], [-0.72778, 5.5262, 15.612297], [-1.401746, 3.161608, 15.623625], [0.688847, 8.562876, 14.475212], [1.45192, 6.204571, 14.466052], [-1.425843, 3.370738, 13.338458], [3.558589, 5.711037, 13.324951], [0.730165, 7.362849, 12.346003], [-2.877585, 4.997293, 12.340526], [2.832672, 6.795659, 11.304984], [-0.740804, 4.385959, 11.244854], [0.626508, 6.130053, 10.252149], [-2.913375, 3.756576, 10.165426], [2.874106, 5.470739, 8.962025], [-0.766127, 3.232647, 9.093263], [-3.326028, 4.923654, 7.926883], [1.199856, 7.33499, 7.960493], [-1.405625, 4.020126, 6.861249], [-0.587637, 1.771937, 6.72396], [1.448943, 6.889896, 5.734179], [0.776738, 4.562276, 5.770958]]}, "relaxed_by_dft_angstrom": {"symbols": ["Co", "Co", "Co", "Co", "Co", "Co", "Co", "Co", "Co", "Co", "Co", "Co", "Co", "Co", "Co", "Co", "Co", "Co", "Co", "Co", "Co", "Co", "Co", "Co", "Co", "Co", "Co", "Co", "Co", "Co", "Co", "Co", "Co", "Co", "Co", "Co", "Co", "Co", "Co", "Co", "Co", "Co", "Co", "Co", "Co", "Co", "Co", "Co", "Co", "Co", "Co", "Co", "Co", "Co", "Co", "Co", "Co", "Co", "Co", "Co", "Co", "Co", "Co", "Co", "Co", "Co", "Co", "Co", "Co", "Co", "Co", "Co", "Ca", "Co", "Co", "Co", "Co", "Co", "Co", "Co"], "cell": [[4.280244, 4.716176, 0.0], [-4.280244, 4.716176, 0.0], [0.0, 0.786029, 21.322806]], "positions": [[0.693596, 2.270145, 16.667437], [1.420993, 4.64477, 16.665572], [-1.443656, 6.348518, 17.690039], [-0.714479, 8.719139, 17.67856], [-3.576012, 5.682018, 18.739287], [1.430115, 3.349011, 18.730874], [2.852826, 5.014621, 19.758035], [-0.697653, 7.408057, 19.754825], [0.719595, 4.368357, 20.806058], [-2.828345, 6.753504, 20.792957], [2.865515, 2.922628, 0.516541], [-0.682115, 5.32585, 0.502641], [0.740764, 2.251914, 1.558262], [-2.805475, 4.667591, 1.5462], [-1.389403, 6.333014, 2.615384], [3.642742, 3.98902, 2.563891], [0.759068, 0.935431, 3.679266], [1.490579, 3.347467, 3.565964], [-1.320575, 5.034765, 4.69381], [-0.548964, 7.413386, 4.679711], [3.521312, 5.293024, 15.599627], [-1.426976, 7.636727, 15.598626], [0.733581, 3.673633, 14.617528], [-2.927096, 6.026496, 14.59005], [-1.391513, 8.864003, 13.491987], [-0.802072, 6.490881, 13.492549], [0.834712, 3.153369, 12.391264], [1.224414, 5.514558, 12.328659], [-1.292761, 7.370209, 11.376902], [-0.935839, 9.698718, 11.322853], [1.035825, 1.877947, 10.198204], [1.04794, 4.214938, 10.213372], [-1.151035, 5.915355, 9.181724], [-1.174374, 8.140148, 9.14148], [0.735984, 5.020792, 7.985229], [1.130144, 2.762447, 7.87048], [3.010765, 3.88928, 6.764906], [-0.84792, 6.213084, 6.8246], [1.615348, 2.107853, 5.581715], [-3.34624, 4.218165, 5.74372], [0.693055, 6.983469, 16.667023], [-2.864254, 4.64526, 16.663049], [2.83954, 6.345997, 17.692759], [-0.714314, 4.00402, 17.683272], [0.704209, 5.684474, 18.737592], [1.431361, 8.06694, 18.727096], [-1.426438, 5.0224, 19.762385], [-0.699883, 2.691772, 19.756751], [0.723628, 9.080125, 20.807797], [1.454984, 6.749958, 20.789198], [-1.407601, 2.928703, 0.51586], [-0.675173, 0.588064, 0.489322], [0.742821, 6.977082, 1.544847], [1.475922, 4.665463, 1.532606], [-1.376697, 1.599844, 2.561061], [-0.650856, 4.033616, 2.550943], [0.777011, 5.689764, 3.628954], [-2.770545, 3.328189, 3.611105], [2.888394, 4.960411, 4.604523], [-0.683346, 2.741, 4.549986], [-0.759668, 5.287931, 15.605848], [-1.430991, 2.922058, 15.613316], [0.734242, 8.387419, 14.610765], [1.347357, 6.031655, 14.589134], [-1.390074, 4.143163, 13.506519], [3.454819, 6.495471, 13.485893], [0.867162, 7.875729, 12.369908], [-3.100917, 5.513057, 12.351427], [2.998572, 7.354365, 11.322868], [-0.962354, 4.992436, 11.372377], [0.85946, 6.617323, 10.22103], [-3.190825, 4.225388, 10.140948], [3.085584, 5.938213, 8.746288], [-1.054428, 3.680026, 9.174479], [-2.900931, 5.113447, 7.859562], [0.818935, 7.579285, 7.937508], [-1.202458, 3.648267, 6.825214], [-0.35215, 1.418684, 6.330473], [1.545764, 6.604494, 5.882818], [0.790878, 4.356516, 5.721718]]}}, {"cell": "(11-22) twin boundary with one Ca", "site": "in place of one Co, 0.4 Å from site 1, with like sites only 2.31 Å apart, 12 neighbours at 2.53–2.94 Å and the next at 3.19", "energy_from_the_grain_eV": -1.047, "dft_version": "0.2.0", "k_mesh": [5, 5, 2], "energy_eV": -407207.36202410905, "stress_GPa": [[-2.5196, -0.086, 0.1881], [-0.086, -3.5684, 0.0757], [0.1881, 0.0757, -4.3066]], "total_site_moment_bohr_magnetons": 150.03, "start_made_by": "relaxation in the learned potential PET-OMat", "start_angstrom": {"symbols": ["Co", "Co", "Co", "Co", "Co", "Co", "Co", "Co", "Co", "Co", "Co", "Co", "Co", "Co", "Co", "Co", "Co", "Co", "Co", "Co", "Co", "Co", "Co", "Co", "Co", "Co", "Co", "Co", "Co", "Co", "Co", "Co", "Co", "Co", "Co", "Co", "Co", "Co", "Co", "Co", "Co", "Co", "Co", "Co", "Co", "Co", "Co", "Co", "Co", "Co", "Co", "Co", "Co", "Co", "Co", "Co", "Co", "Co", "Co", "Co", "Co", "Co", "Co", "Co", "Co", "Co", "Co", "Co", "Co", "Co", "Co", "Co", "Co", "Co", "Co", "Co", "Co", "Co", "Co", "Ca"], "cell": [[4.280244, 4.716176, 0.0], [-4.280244, 4.716176, 0.0], [0.0, 0.786029, 21.322806]], "positions": [[0.740524, 2.513503, 16.568973], [1.432545, 4.873949, 16.567724], [-1.41622, 6.575332, 17.658754], [-0.685911, 8.934155, 17.655753], [-3.548629, 5.936145, 18.6762], [1.450129, 3.579183, 18.674549], [2.876118, 5.283292, 19.73678], [-0.688672, 7.642588, 19.737418], [0.741732, 4.629137, 20.766233], [-2.829617, 6.984846, 20.764264], [2.880882, 3.183259, 0.500435], [-0.689703, 5.539771, 0.500518], [0.740345, 2.525515, 1.519659], [-2.82222, 4.883618, 1.530182], [-1.38937, 6.588319, 2.597967], [3.588688, 4.229223, 2.594795], [0.736099, 1.248471, 3.608107], [1.470654, 3.548994, 3.573672], [-1.447718, 5.270138, 4.688116], [-0.759449, 7.629333, 4.773437], [3.567124, 5.552557, 15.592363], [-1.400249, 7.907854, 15.592457], [0.698531, 3.835398, 14.452948], [-2.818388, 6.191297, 14.446923], [-1.418693, 8.011004, 13.298762], [-0.710774, 5.646594, 13.293947], [0.721539, 2.591432, 12.343124], [1.416886, 4.954154, 12.338926], [-1.442438, 6.668853, 11.248742], [-0.702962, 9.043634, 11.227732], [0.68113, 1.351017, 10.211718], [1.446954, 3.666691, 10.268728], [-1.453439, 5.441583, 9.14074], [-0.721193, 7.769716, 9.155316], [0.661769, 4.734245, 8.37875], [1.392484, 2.430001, 8.111039], [3.070413, 4.03016, 7.040351], [-0.771334, 6.464013, 7.023504], [1.450788, 2.071568, 5.778545], [-3.607447, 4.632969, 5.705868], [0.74041, 7.231472, 16.569231], [-2.84707, 4.873211, 16.567467], [2.863658, 6.575949, 17.658482], [-0.685885, 4.217707, 17.654873], [0.732055, 5.936803, 18.676456], [1.450289, 8.295485, 18.675477], [-1.403921, 5.283706, 19.736633], [-0.688781, 2.927146, 19.736488], [0.740556, 9.34497, 20.765126], [1.451573, 6.986284, 20.766516], [-1.394479, 3.190375, 0.498706], [-0.688798, 0.821878, 0.497963], [0.73897, 7.243732, 1.522636], [1.45051, 4.885554, 1.533106], [-1.4083, 1.88665, 2.567755], [-0.673421, 4.242087, 2.618857], [0.737472, 6.00551, 3.591889], [-2.848359, 3.604093, 3.604345], [2.959317, 5.338829, 4.65267], [-0.737666, 2.883977, 4.670136], [-0.71285, 5.553175, 15.590966], [-1.399824, 3.191608, 15.589792], [0.699151, 8.556332, 14.449424], [1.45753, 6.19753, 14.448826], [-1.419957, 3.298788, 13.292069], [3.565757, 5.652076, 13.298805], [0.726492, 7.325605, 12.334491], [-2.863653, 4.953862, 12.31427], [2.83863, 6.681511, 11.224425], [-0.701748, 4.306522, 11.213223], [0.707657, 6.081317, 10.264312], [-2.854355, 3.703499, 10.193598], [2.847108, 5.407544, 9.086386], [-0.782082, 3.021156, 9.076539], [-3.546711, 4.797116, 8.114366], [1.350038, 7.047818, 8.072679], [-1.58426, 4.14775, 7.021014], [-0.733999, 1.760567, 6.893152], [1.451275, 7.178562, 5.735557], [0.849805, 4.601028, 5.942283]]}, "relaxed_by_dft_angstrom": {"symbols": ["Co", "Co", "Co", "Co", "Co", "Co", "Co", "Co", "Co", "Co", "Co", "Co", "Co", "Co", "Co", "Co", "Co", "Co", "Co", "Co", "Co", "Co", "Co", "Co", "Co", "Co", "Co", "Co", "Co", "Co", "Co", "Co", "Co", "Co", "Co", "Co", "Co", "Co", "Co", "Co", "Co", "Co", "Co", "Co", "Co", "Co", "Co", "Co", "Co", "Co", "Co", "Co", "Co", "Co", "Co", "Co", "Co", "Co", "Co", "Co", "Co", "Co", "Co", "Co", "Co", "Co", "Co", "Co", "Co", "Co", "Co", "Co", "Co", "Co", "Co", "Co", "Co", "Co", "Co", "Ca"], "cell": [[4.280244, 4.716176, 0.0], [-4.280244, 4.716176, 0.0], [0.0, 0.786029, 21.322806]], "positions": [[0.749314, 2.457168, 16.570376], [1.448491, 4.822349, 16.567505], [-1.410977, 6.530194, 17.660278], [-0.672025, 8.878683, 17.653369], [-3.548569, 5.90174, 18.679557], [1.462885, 3.535981, 18.673564], [2.876525, 5.248281, 19.729453], [-0.676142, 7.602627, 19.735681], [0.741441, 4.605777, 20.762418], [-2.81544, 6.945729, 20.756585], [2.879341, 3.176418, 0.494962], [-0.681685, 5.499422, 0.477956], [0.742452, 2.535942, 1.511743], [-2.82054, 4.87627, 1.526065], [-1.382502, 6.592771, 2.573737], [3.573611, 4.227469, 2.595072], [0.756654, 1.248477, 3.575137], [1.438832, 3.534007, 3.574379], [-1.411243, 5.236846, 4.667626], [-0.795913, 7.581359, 4.730753], [3.577481, 5.463899, 15.606321], [-1.384691, 7.81881, 15.600164], [0.718148, 3.822886, 14.477061], [-2.803782, 6.178202, 14.450479], [-1.400905, 8.128972, 13.32666], [-0.69497, 5.733132, 13.30341], [0.719646, 2.665691, 12.34804], [1.411769, 5.015036, 12.356358], [-1.434275, 6.75429, 11.299266], [-0.704066, 9.131018, 11.255774], [0.618535, 1.429861, 10.212719], [1.473695, 3.690656, 10.306329], [-1.528524, 5.541937, 9.230748], [-0.708729, 7.819737, 9.190491], [0.502302, 4.806561, 8.547079], [1.402557, 2.57582, 8.148166], [3.313623, 3.896332, 6.976423], [-0.933598, 6.324021, 7.039853], [1.396507, 2.063725, 5.780549], [-3.545194, 4.638327, 5.633777], [0.74551, 7.183375, 16.572232], [-2.828544, 4.818521, 16.575981], [2.865623, 6.532996, 17.659732], [-0.670331, 4.157298, 17.646098], [0.731672, 5.899161, 18.678621], [1.462091, 8.250874, 18.67835], [-1.404233, 5.244284, 19.722753], [-0.6742, 2.888621, 19.733988], [0.740629, 9.322777, 20.761439], [1.464661, 6.944718, 20.755249], [-1.405413, 3.170207, 0.491501], [-0.677278, 0.788314, 0.484526], [0.728331, 7.23341, 1.514055], [1.461025, 4.888578, 1.526163], [-1.394078, 1.898584, 2.564594], [-0.673623, 4.237674, 2.592828], [0.765785, 5.967217, 3.61098], [-2.85784, 3.570747, 3.56077], [2.993715, 5.334404, 4.655386], [-0.742065, 2.903841, 4.673306], [-0.708539, 5.464963, 15.595188], [-1.38422, 3.093228, 15.5868], [0.721145, 8.567668, 14.465009], [1.449431, 6.203123, 14.462054], [-1.401882, 3.433502, 13.305003], [3.557359, 5.772407, 13.330588], [0.741342, 7.428393, 12.347132], [-2.86156, 5.044085, 12.286211], [2.840404, 6.757606, 11.22038], [-0.700129, 4.365999, 11.170395], [0.731126, 6.186568, 10.315411], [-2.874235, 3.782308, 10.169115], [2.800657, 5.381076, 9.004544], [-0.85649, 2.975817, 9.02777], [-3.480192, 4.99089, 8.039345], [1.244734, 7.075128, 8.048476], [-1.573573, 4.059596, 6.993182], [-0.809867, 1.713276, 6.868094], [1.373241, 7.170127, 5.70368], [0.93281, 4.594507, 6.062195]]}}, {"cell": "(11-22) twin boundary with one Ca", "site": "in place of one Co, 0.2 Å from site 3, with like sites only 2.48 Å apart, 12 neighbours at 2.61–2.77 Å and the next at 3.27", "energy_from_the_grain_eV": -0.868, "dft_version": "0.2.0", "k_mesh": [5, 5, 2], "energy_eV": -407207.2238602032, "stress_GPa": [[-2.5789, -0.3946, 0.0057], [-0.3946, -2.8528, 0.012], [0.0057, 0.012, -3.7777]], "total_site_moment_bohr_magnetons": 149.54, "start_made_by": "relaxation in the learned potential PET-OMat", "start_angstrom": {"symbols": ["Co", "Co", "Co", "Co", "Co", "Co", "Co", "Co", "Co", "Co", "Co", "Co", "Co", "Co", "Co", "Co", "Co", "Co", "Co", "Co", "Co", "Co", "Co", "Co", "Co", "Co", "Co", "Co", "Co", "Co", "Co", "Co", "Co", "Co", "Co", "Co", "Co", "Co", "Co", "Co", "Co", "Co", "Co", "Co", "Co", "Co", "Co", "Co", "Co", "Co", "Co", "Co", "Co", "Co", "Co", "Co", "Co", "Co", "Co", "Co", "Co", "Co", "Co", "Ca", "Co", "Co", "Co", "Co", "Co", "Co", "Co", "Co", "Co", "Co", "Co", "Co", "Co", "Co", "Co", "Co"], "cell": [[4.280244, 4.716176, 0.0], [-4.280244, 4.716176, 0.0], [0.0, 0.786029, 21.322806]], "positions": [[0.774555, 2.540736, 16.639191], [1.423202, 4.831743, 16.733379], [-1.420446, 6.610371, 17.720449], [-0.701804, 8.968083, 17.724074], [-3.567014, 5.968874, 18.745403], [1.436195, 3.598997, 18.772587], [2.856021, 5.328297, 19.801535], [-0.706511, 7.681338, 19.810427], [0.714431, 4.663948, 20.84582], [-2.853985, 7.018711, 20.84804], [2.855232, 3.229047, 0.569871], [-0.713948, 5.586372, 0.573983], [0.712492, 2.572298, 1.606533], [-2.850826, 4.930224, 1.606908], [-1.429212, 6.640935, 2.66589], [3.569719, 4.282841, 2.664847], [0.703292, 1.286059, 3.687855], [1.437362, 3.645427, 3.686528], [-1.415512, 5.356561, 4.775116], [-0.723245, 7.716351, 4.774581], [3.739299, 5.566711, 15.663477], [-1.38231, 7.972952, 15.587842], [0.554567, 3.515713, 14.427195], [-2.723769, 6.130565, 14.424458], [-1.38342, 7.99279, 13.261442], [-0.771492, 5.587319, 13.189185], [0.775652, 2.552263, 12.219059], [1.423859, 4.84315, 12.125244], [-1.422718, 6.627423, 11.125808], [-0.69848, 8.984058, 11.121637], [0.702977, 1.283595, 10.121275], [1.445911, 3.628756, 10.09163], [-1.411058, 5.363315, 9.019377], [-0.719162, 7.718721, 9.015552], [0.720433, 4.663063, 8.045422], [1.419593, 2.299464, 8.041329], [2.828007, 4.077251, 6.902095], [-0.687817, 6.434048, 6.896353], [1.420449, 2.313015, 5.748681], [-3.557933, 4.669723, 5.753995], [0.700143, 7.299563, 16.689026], [-2.829193, 4.881592, 16.646322], [2.846618, 6.599818, 17.659814], [-0.689865, 4.239774, 17.743445], [0.720385, 5.976495, 18.758788], [1.440179, 8.326646, 18.762679], [-1.423468, 5.326519, 19.807821], [-0.715084, 2.953029, 19.802167], [0.716454, 9.383189, 20.842718], [1.426883, 7.022144, 20.849635], [-1.423671, 3.226968, 0.570324], [-0.713872, 0.868573, 0.572271], [0.711888, 7.290546, 1.606687], [1.428781, 4.930619, 1.607058], [-1.429216, 1.924864, 2.665308], [-0.71035, 4.282363, 2.665047], [0.70329, 6.002879, 3.686841], [-2.842941, 3.645491, 3.687038], [2.865508, 5.356134, 4.775313], [-0.723403, 2.999581, 4.774595], [-0.775713, 5.567523, 15.658557], [-1.386175, 3.289205, 15.659729], [0.741766, 8.599415, 14.425763], [1.543016, 6.000108, 14.428381], [-1.387055, 3.309345, 13.188489], [3.738862, 5.586569, 13.183872], [0.700069, 7.31112, 12.170401], [-2.827674, 4.893232, 12.209661], [2.843531, 6.617281, 11.187504], [-0.686113, 4.25626, 11.102244], [0.711882, 6.00716, 10.106731], [-2.830018, 3.640657, 10.101926], [2.867604, 5.365605, 9.025346], [-0.726696, 2.990232, 9.023295], [-3.558393, 4.668089, 8.04938], [1.418531, 7.022178, 8.039376], [-1.450404, 4.075343, 6.900706], [-0.687939, 1.716588, 6.897965], [1.420867, 7.027884, 5.747525], [0.721439, 4.670596, 5.751194]]}, "relaxed_by_dft_angstrom": {"symbols": ["Co", "Co", "Co", "Co", "Co", "Co", "Co", "Co", "Co", "Co", "Co", "Co", "Co", "Co", "Co", "Co", "Co", "Co", "Co", "Co", "Co", "Co", "Co", "Co", "Co", "Co", "Co", "Co", "Co", "Co", "Co", "Co", "Co", "Co", "Co", "Co", "Co", "Co", "Co", "Co", "Co", "Co", "Co", "Co", "Co", "Co", "Co", "Co", "Co", "Co", "Co", "Co", "Co", "Co", "Co", "Co", "Co", "Co", "Co", "Co", "Co", "Co", "Co", "Ca", "Co", "Co", "Co", "Co", "Co", "Co", "Co", "Co", "Co", "Co", "Co", "Co", "Co", "Co", "Co", "Co"], "cell": [[4.280244, 4.716176, 0.0], [-4.280244, 4.716176, 0.0], [0.0, 0.786029, 21.322806]], "positions": [[0.785351, 2.542476, 16.662529], [1.442097, 4.815911, 16.763676], [-1.408028, 6.596529, 17.734078], [-0.696957, 8.951177, 17.74676], [-3.573683, 5.96258, 18.746063], [1.441135, 3.582156, 18.796056], [2.85045, 5.331897, 19.80527], [-0.707433, 7.662825, 19.820416], [0.705378, 4.663441, 20.851092], [-2.857439, 7.006496, 20.859682], [2.841807, 3.228331, 0.57298], [-0.717008, 5.588532, 0.586783], [0.69963, 2.576484, 1.610398], [-2.854894, 4.930383, 1.611143], [-1.445161, 6.643566, 2.669054], [3.565264, 4.279165, 2.66475], [0.687244, 1.294147, 3.68937], [1.431037, 3.654629, 3.689362], [-1.429209, 5.366746, 4.775992], [-0.730102, 7.728307, 4.776091], [3.77573, 5.548732, 15.658378], [-1.358344, 7.988584, 15.589876], [0.601616, 3.478488, 14.43299], [-2.67564, 6.129547, 14.429143], [-1.364705, 8.023677, 13.256807], [-0.758838, 5.581824, 13.167018], [0.787006, 2.570036, 12.199021], [1.438626, 4.843699, 12.092101], [-1.414547, 6.622294, 11.101718], [-0.695781, 8.974082, 11.098309], [0.693799, 1.285234, 10.123317], [1.447301, 3.622222, 10.065384], [-1.414998, 5.361576, 8.997666], [-0.728972, 7.70865, 8.999244], [0.711207, 4.659528, 8.039833], [1.411729, 2.279558, 8.03109], [2.81092, 4.088136, 6.896733], [-0.691279, 6.446535, 6.884161], [1.413886, 2.326967, 5.739436], [-3.571249, 4.682813, 5.755295], [0.694579, 7.315039, 16.718243], [-2.82305, 4.874602, 16.667094], [2.842984, 6.595354, 17.645524], [-0.695325, 4.21577, 17.772366], [0.717673, 5.96245, 18.764159], [1.44571, 8.3067, 18.77813], [-1.428722, 5.324202, 19.822541], [-0.713199, 2.936211, 19.818553], [0.702125, 9.383315, 20.847224], [1.423931, 7.017216, 20.862192], [-1.435151, 3.226761, 0.573719], [-0.718575, 0.863988, 0.58467], [0.699467, 7.298309, 1.611085], [1.423675, 4.930014, 1.610498], [-1.445766, 1.927237, 2.666901], [-0.71548, 4.278391, 2.66601], [0.686968, 6.012152, 3.685757], [-2.848919, 3.657002, 3.691643], [2.853612, 5.364382, 4.773622], [-0.730335, 3.010433, 4.777479], [-0.760506, 5.53763, 15.66866], [-1.377147, 3.296448, 15.658178], [0.832376, 8.640272, 14.427015], [1.525355, 6.022975, 14.42761], [-1.373121, 3.334308, 13.198363], [3.778257, 5.579156, 13.193256], [0.691885, 7.343082, 12.144569], [-2.823489, 4.898195, 12.190761], [2.836038, 6.618409, 11.208314], [-0.693695, 4.237455, 11.071472], [0.706228, 6.003334, 10.100306], [-2.825804, 3.628197, 10.085214], [2.857517, 5.373511, 9.022879], [-0.726406, 2.978469, 9.001245], [-3.57831, 4.664711, 8.053791], [1.410822, 7.017347, 8.026382], [-1.46767, 4.085917, 6.895428], [-0.696263, 1.721028, 6.887618], [1.416689, 7.038384, 5.733768], [0.707135, 4.685966, 5.74371]]}}, {"cell": "clean (10-13) twin boundary", "dft_version": "0.2.0", "k_mesh": [5, 4, 2], "energy_eV": -492624.10364061885, "stress_GPa": [[1.2645, -0.041, 0.0491], [-0.041, -0.2056, 0.6245], [0.0491, 0.6245, -1.3736]], "total_site_moment_bohr_magnetons": 182.85, "start_made_by": "relaxation in the learned potential PET-OMat", "start_angstrom": {"symbols": ["Co", "Co", "Co", "Co", "Co", "Co", "Co", "Co", "Co", "Co", "Co", "Co", "Co", "Co", "Co", "Co", "Co", "Co", "Co", "Co", "Co", "Co", "Co", "Co", "Co", "Co", "Co", "Co", "Co", "Co", "Co", "Co", "Co", "Co", "Co", "Co", "Co", "Co", "Co", "Co", "Co", "Co", "Co", "Co", "Co", "Co", "Co", "Co", "Co", "Co", "Co", "Co", "Co", "Co", "Co", "Co", "Co", "Co", "Co", "Co", "Co", "Co", "Co", "Co", "Co", "Co", "Co", "Co", "Co", "Co", "Co", "Co", "Co", "Co", "Co", "Co", "Co", "Co", "Co", "Co", "Co", "Co", "Co", "Co", "Co", "Co", "Co", "Co", "Co", "Co", "Co", "Co", "Co", "Co", "Co", "Co"], "cell": [[7.4136, -0.0, -0.0], [-1.2356, 7.573413, -0.0], [-1.215007, 3.408036, 18.323157]], "positions": [[-0.071308, 6.622977, 14.481164], [2.400143, 10.134631, 14.23582], [1.165683, 8.470798, 15.61734], [-0.070311, 4.372035, 15.399248], [2.402095, 10.296046, 16.721732], [1.16606, 6.199172, 16.549107], [-0.068477, 4.54036, 17.865821], [-0.068237, 8.03134, 17.679883], [2.383431, 2.960263, 0.669732], [2.383671, 6.451243, 0.483794], [1.149134, 4.792431, 1.800508], [-0.086902, 0.695556, 1.627882], [2.385504, 6.619567, 2.950367], [1.149511, 2.520805, 2.732275], [-0.084949, 0.856972, 4.113794], [2.386501, 4.368625, 3.86845], [3.635179, 8.303129, 13.210129], [1.162331, 4.779273, 13.293184], [-0.075213, 2.949952, 12.064503], [-0.074289, 6.498415, 12.054003], [1.15883, 4.775444, 10.830948], [1.159183, 8.288173, 10.879035], [2.392717, 6.615387, 9.615849], [1.15929, 2.550564, 9.904503], [1.155904, 8.441039, 8.445111], [-0.077523, 4.376215, 8.733765], [1.156011, 2.70343, 7.470579], [1.156364, 6.216159, 7.518666], [2.389483, 4.493188, 6.295611], [2.390407, 8.041651, 6.285111], [1.152863, 6.21233, 5.05643], [1.151215, 2.688474, 5.139485], [2.399892, 6.622977, 14.481164], [4.871343, 10.134631, 14.23582], [3.636883, 8.470798, 15.61734], [2.400889, 4.372035, 15.399248], [4.873295, 10.296046, 16.721732], [3.63726, 6.199172, 16.549107], [2.402723, 4.54036, 17.865821], [2.402963, 8.03134, 17.679883], [4.854631, 2.960263, 0.669732], [4.854871, 6.451243, 0.483794], [3.620334, 4.792431, 1.800508], [2.384298, 0.695556, 1.627882], [4.856704, 6.619567, 2.950367], [3.620711, 2.520805, 2.732275], [2.386251, 0.856972, 4.113794], [4.857701, 4.368625, 3.86845], [-1.307221, 8.303129, 13.210129], [3.633531, 4.779273, 13.293184], [2.395987, 2.949952, 12.064503], [2.396911, 6.498415, 12.054003], [3.63003, 4.775444, 10.830948], [3.630383, 8.288173, 10.879035], [4.863917, 6.615387, 9.615849], [3.63049, 2.550564, 9.904503], [3.627104, 8.441039, 8.445111], [2.393677, 4.376215, 8.733765], [3.627211, 2.70343, 7.470579], [3.627564, 6.216159, 7.518666], [4.860683, 4.493188, 6.295611], [4.861607, 8.041651, 6.285111], [3.624063, 6.21233, 5.05643], [3.622415, 2.688474, 5.139485], [4.871092, 6.622977, 14.481164], [-0.071057, 10.134631, 14.23582], [-1.305517, 8.470798, 15.61734], [4.872089, 4.372035, 15.399248], [-0.069105, 10.296046, 16.721732], [-1.30514, 6.199172, 16.549107], [4.873923, 4.54036, 17.865821], [4.874163, 8.03134, 17.679883], [-0.087769, 2.960263, 0.669732], [-0.087529, 6.451243, 0.483794], [6.091534, 4.792431, 1.800508], [4.855498, 0.695556, 1.627882], [-0.085696, 6.619567, 2.950367], [6.091911, 2.520805, 2.732275], [4.857451, 0.856972, 4.113794], [-0.084699, 4.368625, 3.86845], [1.163979, 8.303129, 13.210129], [6.104731, 4.779273, 13.293184], [4.867187, 2.949952, 12.064503], [4.868111, 6.498415, 12.054003], [6.10123, 4.775444, 10.830948], [-1.312017, 8.288173, 10.879035], [-0.078483, 6.615387, 9.615849], [6.10169, 2.550564, 9.904503], [-1.315296, 8.441039, 8.445111], [4.864877, 4.376215, 8.733765], [6.098411, 2.70343, 7.470579], [6.098764, 6.216159, 7.518666], [-0.081717, 4.493188, 6.295611], [-0.080793, 8.041651, 6.285111], [6.095263, 6.21233, 5.05643], [6.093615, 2.688474, 5.139485]]}, "relaxed_by_dft_angstrom": {"symbols": ["Co", "Co", "Co", "Co", "Co", "Co", "Co", "Co", "Co", "Co", "Co", "Co", "Co", "Co", "Co", "Co", "Co", "Co", "Co", "Co", "Co", "Co", "Co", "Co", "Co", "Co", "Co", "Co", "Co", "Co", "Co", "Co", "Co", "Co", "Co", "Co", "Co", "Co", "Co", "Co", "Co", "Co", "Co", "Co", "Co", "Co", "Co", "Co", "Co", "Co", "Co", "Co", "Co", "Co", "Co", "Co", "Co", "Co", "Co", "Co", "Co", "Co", "Co", "Co", "Co", "Co", "Co", "Co", "Co", "Co", "Co", "Co", "Co", "Co", "Co", "Co", "Co", "Co", "Co", "Co", "Co", "Co", "Co", "Co", "Co", "Co", "Co", "Co", "Co", "Co", "Co", "Co", "Co", "Co", "Co", "Co"], "cell": [[7.4136, 0.0, 0.0], [-1.2356, 7.573413, 0.0], [-1.215007, 3.408036, 18.323157]], "positions": [[-0.06932, 6.64885, 14.47396], [2.400984, 10.188951, 14.239893], [1.166637, 8.493924, 15.610114], [-0.069882, 4.396785, 15.414468], [2.402877, 10.306472, 16.720107], [1.166482, 6.215333, 16.553379], [-0.067511, 4.54457, 17.866509], [-0.068581, 8.035026, 17.674411], [2.383775, 2.956576, 0.675203], [2.382705, 6.447033, 0.483105], [1.148712, 4.776269, 1.796236], [-0.087683, 0.68513, 1.629508], [2.385076, 6.594818, 2.935146], [1.148557, 2.497679, 2.739501], [-0.08579, 0.802652, 4.109722], [2.384514, 4.342753, 3.875654], [3.637808, 8.35349, 13.205769], [1.164238, 4.825351, 13.292336], [-0.073833, 2.960245, 12.063854], [-0.073758, 6.544958, 12.053278], [1.159217, 4.806254, 10.841246], [1.15712, 8.32475, 10.874947], [2.392562, 6.612077, 9.636264], [1.158405, 2.586865, 9.895426], [1.156789, 8.404738, 8.454189], [-0.077368, 4.379525, 8.713351], [1.158074, 2.666853, 7.474667], [1.155977, 6.185349, 7.508368], [2.388952, 4.446644, 6.296336], [2.389027, 8.031358, 6.285761], [1.150956, 6.166251, 5.057279], [1.148586, 2.638112, 5.143846], [2.40188, 6.64885, 14.47396], [4.872184, 10.188951, 14.239893], [3.637837, 8.493924, 15.610114], [2.401318, 4.396785, 15.414468], [4.874077, 10.306472, 16.720107], [3.637682, 6.215333, 16.553379], [2.403689, 4.54457, 17.866509], [2.402619, 8.035026, 17.674411], [4.854975, 2.956576, 0.675203], [4.853905, 6.447033, 0.483105], [3.619912, 4.776269, 1.796236], [2.383517, 0.68513, 1.629508], [4.856276, 6.594818, 2.935146], [3.619757, 2.497679, 2.739501], [2.38541, 0.802652, 4.109722], [4.855714, 4.342753, 3.875654], [-1.304592, 8.35349, 13.205769], [3.635438, 4.825351, 13.292336], [2.397367, 2.960245, 12.063854], [2.397442, 6.544958, 12.053278], [3.630417, 4.806254, 10.841246], [3.62832, 8.32475, 10.874947], [4.863762, 6.612077, 9.636264], [3.629605, 2.586865, 9.895426], [3.627989, 8.404738, 8.454189], [2.393832, 4.379525, 8.713351], [3.629274, 2.666853, 7.474667], [3.627177, 6.185349, 7.508368], [4.860152, 4.446644, 6.296336], [4.860227, 8.031358, 6.285761], [3.622156, 6.166251, 5.057279], [3.619786, 2.638112, 5.143846], [4.87308, 6.64885, 14.47396], [-0.070216, 10.188951, 14.239893], [-1.304563, 8.493924, 15.610114], [4.872518, 4.396785, 15.414468], [-0.068323, 10.306472, 16.720107], [-1.304718, 6.215333, 16.553379], [4.874889, 4.54457, 17.866509], [4.873819, 8.035026, 17.674411], [-0.087425, 2.956576, 0.675203], [-0.088495, 6.447033, 0.483105], [6.091112, 4.776269, 1.796236], [4.854717, 0.68513, 1.629508], [-0.086124, 6.594818, 2.935146], [6.090957, 2.497679, 2.739501], [4.85661, 0.802652, 4.109722], [-0.086686, 4.342753, 3.875654], [1.166608, 8.35349, 13.205769], [6.106638, 4.825351, 13.292336], [4.868567, 2.960245, 12.063854], [4.868642, 6.544958, 12.053278], [6.101617, 4.806254, 10.841246], [-1.31408, 8.32475, 10.874947], [-0.078638, 6.612077, 9.636264], [6.100805, 2.586865, 9.895426], [-1.314411, 8.404738, 8.454189], [4.865032, 4.379525, 8.713351], [6.100474, 2.666853, 7.474667], [6.098377, 6.185349, 7.508368], [-0.082248, 4.446644, 6.296336], [-0.082173, 8.031358, 6.285761], [6.093356, 6.166251, 5.057279], [6.090986, 2.638112, 5.143846]]}}, {"cell": "(10-13) twin boundary with one Ca", "site": "in place of one Co, 0.1 Å from site 4, with like sites only 2.47 Å apart, 12 neighbours at 2.58–2.75 Å and the next at 3.37", "energy_from_the_grain_eV": -0.982, "dft_version": "0.2.0", "k_mesh": [5, 4, 2], "energy_eV": -489311.92966408853, "stress_GPa": [[-1.8231, 0.0021, 0.0233], [0.0021, -2.2387, 0.7105], [0.0233, 0.7105, -4.627]], "total_site_moment_bohr_magnetons": 179.56, "start_made_by": "relaxation in the learned potential PET-OMat", "start_angstrom": {"symbols": ["Co", "Co", "Co", "Co", "Co", "Co", "Co", "Co", "Co", "Co", "Co", "Co", "Co", "Co", "Co", "Co", "Co", "Co", "Co", "Co", "Co", "Co", "Co", "Co", "Co", "Co", "Co", "Co", "Co", "Ca", "Co", "Co", "Co", "Co", "Co", "Co", "Co", "Co", "Co", "Co", "Co", "Co", "Co", "Co", "Co", "Co", "Co", "Co", "Co", "Co", "Co", "Co", "Co", "Co", "Co", "Co", "Co", "Co", "Co", "Co", "Co", "Co", "Co", "Co", "Co", "Co", "Co", "Co", "Co", "Co", "Co", "Co", "Co", "Co", "Co", "Co", "Co", "Co", "Co", "Co", "Co", "Co", "Co", "Co", "Co", "Co", "Co", "Co", "Co", "Co", "Co", "Co", "Co", "Co", "Co", "Co"], "cell": [[7.4136, 0.0, 0.0], [-1.2356, 7.573413, 0.0], [-1.215007, 3.408036, 18.323157]], "positions": [[-0.067732, 6.659178, 14.487394], [2.403403, 10.199505, 14.256219], [1.169155, 8.502993, 15.623503], [-0.067122, 4.405007, 15.420192], [2.403821, 10.314903, 16.721512], [1.167656, 6.222795, 16.551772], [-0.06907, 4.551518, 17.851443], [-0.068569, 8.041268, 17.665927], [2.380771, 2.964354, 0.656394], [2.382816, 6.450028, 0.471199], [1.145514, 4.785245, 1.77209], [-0.083439, 0.689588, 1.609706], [2.385388, 6.606365, 2.935321], [1.13801, 2.511404, 2.713005], [-0.082729, 0.782636, 4.091755], [2.357923, 4.362038, 3.830624], [3.639772, 8.359031, 13.248291], [1.165914, 4.83497, 13.312486], [-0.072075, 2.96841, 12.093383], [-0.074488, 6.551249, 12.082418], [1.157004, 4.819457, 10.87322], [1.148984, 8.334131, 10.939961], [2.392641, 6.635272, 9.648022], [1.147042, 2.603019, 9.931049], [1.116105, 8.448219, 8.61969], [-0.080681, 4.349943, 8.727154], [1.190954, 2.6326, 7.472603], [1.100461, 6.118919, 7.576536], [2.380534, 4.487249, 6.3009], [2.393189, 8.172604, 6.29327], [1.094641, 6.098188, 4.998006], [1.181521, 2.597772, 5.151261], [2.404453, 6.653897, 14.489679], [4.874891, 10.196769, 14.253927], [3.638634, 8.50287, 15.624173], [2.402864, 4.403193, 15.419571], [4.876361, 10.313578, 16.71528], [3.640752, 6.221924, 16.551504], [2.404343, 4.555648, 17.848279], [2.403997, 8.039095, 17.669377], [4.859064, 2.965225, 0.654807], [4.858941, 6.448441, 0.463792], [3.618801, 4.789391, 1.773179], [2.382302, 0.684167, 1.58149], [4.864817, 6.595852, 2.896701], [3.621201, 2.503189, 2.694094], [2.345059, 0.831118, 3.956212], [4.886049, 4.356266, 3.829668], [-1.301426, 8.3644, 13.214608], [3.637346, 4.835933, 13.312594], [2.395726, 2.973734, 12.094073], [2.397141, 6.551314, 12.076059], [3.629586, 4.82595, 10.873676], [3.629722, 8.337589, 10.94585], [4.869079, 6.618618, 9.679391], [3.62939, 2.598702, 9.949123], [3.666893, 8.4507, 8.621417], [2.366875, 4.403673, 8.768924], [3.620377, 2.824987, 7.594724], [3.677185, 6.112274, 7.580163], [4.876413, 4.416652, 6.299294], [4.968734, 7.967443, 6.286519], [3.672048, 6.091861, 4.994689], [3.610667, 2.801899, 5.030876], [4.877789, 6.6584, 14.488309], [-0.068303, 10.196814, 14.254298], [-1.302107, 8.50321, 15.611643], [4.874185, 4.404595, 15.420635], [-0.066623, 10.314111, 16.719075], [-1.301885, 6.223788, 16.549886], [4.88101, 4.55124, 17.85241], [4.87771, 8.039335, 17.662961], [-0.085075, 2.960007, 0.653675], [-0.089815, 6.450984, 0.463257], [6.096985, 4.774791, 1.766637], [4.856268, 0.685584, 1.578004], [-0.093785, 6.579276, 2.902886], [6.103219, 2.502337, 2.70806], [4.894406, 0.831931, 3.95479], [-0.090109, 4.311238, 3.86714], [1.172839, 8.36073, 13.245085], [6.109256, 4.834457, 13.315348], [4.870756, 2.974462, 12.095203], [4.87278, 6.55105, 12.082212], [6.106181, 4.809934, 10.87836], [-1.310545, 8.328438, 10.89107], [-0.085051, 6.598039, 9.674413], [6.112849, 2.593393, 9.935103], [-1.310638, 8.384846, 8.468903], [4.896652, 4.395025, 8.766655], [6.073755, 2.619522, 7.475284], [6.102679, 6.143074, 7.538162], [-0.086782, 4.40132, 6.297419], [-0.188749, 7.983112, 6.284596], [6.097031, 6.124262, 5.033377], [6.062273, 2.585461, 5.145403]]}, "relaxed_by_dft_angstrom": {"symbols": ["Co", "Co", "Co", "Co", "Co", "Co", "Co", "Co", "Co", "Co", "Co", "Co", "Co", "Co", "Co", "Co", "Co", "Co", "Co", "Co", "Co", "Co", "Co", "Co", "Co", "Co", "Co", "Co", "Co", "Ca", "Co", "Co", "Co", "Co", "Co", "Co", "Co", "Co", "Co", "Co", "Co", "Co", "Co", "Co", "Co", "Co", "Co", "Co", "Co", "Co", "Co", "Co", "Co", "Co", "Co", "Co", "Co", "Co", "Co", "Co", "Co", "Co", "Co", "Co", "Co", "Co", "Co", "Co", "Co", "Co", "Co", "Co", "Co", "Co", "Co", "Co", "Co", "Co", "Co", "Co", "Co", "Co", "Co", "Co", "Co", "Co", "Co", "Co", "Co", "Co", "Co", "Co", "Co", "Co", "Co", "Co"], "cell": [[7.4136, 0.0, 0.0], [-1.2356, 7.573413, 0.0], [-1.215007, 3.408036, 18.323157]], "positions": [[-0.066618, 6.654506, 14.488251], [2.403673, 10.194236, 14.260901], [1.170542, 8.502611, 15.621908], [-0.066493, 4.402573, 15.417581], [2.403992, 10.314247, 16.722489], [1.167527, 6.217481, 16.553869], [-0.069661, 4.552594, 17.846265], [-0.069095, 8.039261, 17.665499], [2.379146, 2.967276, 0.653014], [2.382917, 6.445293, 0.471678], [1.147365, 4.791591, 1.764259], [-0.083748, 0.688303, 1.615303], [2.388281, 6.616484, 2.940107], [1.135783, 2.512155, 2.709228], [-0.082023, 0.795974, 4.082697], [2.355219, 4.353293, 3.822657], [3.638918, 8.349177, 13.264097], [1.165885, 4.824896, 13.305969], [-0.070684, 2.959119, 12.096586], [-0.076138, 6.546208, 12.088234], [1.160761, 4.814801, 10.877803], [1.148795, 8.330774, 10.952485], [2.396615, 6.648566, 9.635697], [1.145919, 2.601241, 9.931441], [1.117301, 8.475195, 8.637346], [-0.083381, 4.349767, 8.734008], [1.190833, 2.642017, 7.471626], [1.080647, 6.122502, 7.577329], [2.36695, 4.539091, 6.301816], [2.400315, 8.131952, 6.297181], [1.078226, 6.100666, 4.993838], [1.180887, 2.608327, 5.147524], [2.404815, 6.645365, 14.4874], [4.877213, 10.190662, 14.254498], [3.637726, 8.502061, 15.623181], [2.402861, 4.398996, 15.418875], [4.877169, 10.315129, 16.708099], [3.640431, 6.215605, 16.553894], [2.404198, 4.561339, 17.838557], [2.403818, 8.033193, 17.673797], [4.860262, 2.966736, 0.649444], [4.860305, 6.446299, 0.462392], [3.617339, 4.793797, 1.776624], [2.382582, 0.677203, 1.581591], [4.865678, 6.594487, 2.89416], [3.623047, 2.495659, 2.69494], [2.344924, 0.851205, 3.950696], [4.892491, 4.3473, 3.829995], [-1.299887, 8.356694, 13.216076], [3.638896, 4.82414, 13.305784], [2.397471, 2.969324, 12.094264], [2.39769, 6.539097, 12.073896], [3.627271, 4.822916, 10.870681], [3.627761, 8.335101, 10.961309], [4.863675, 6.617942, 9.680356], [3.629001, 2.593818, 9.95189], [3.664968, 8.480723, 8.6416], [2.364741, 4.400058, 8.775686], [3.610765, 2.841631, 7.590958], [3.692223, 6.110305, 7.583948], [4.891836, 4.429883, 6.299007], [4.979071, 7.964634, 6.288152], [3.683779, 6.087004, 4.989762], [3.598596, 2.822266, 5.030782], [4.877815, 6.65176, 14.487794], [-0.069508, 10.190447, 14.257093], [-1.301925, 8.50117, 15.605958], [4.873643, 4.401243, 15.420519], [-0.065996, 10.313851, 16.716968], [-1.301999, 6.218972, 16.551176], [4.881613, 4.551573, 17.848814], [4.878601, 8.037101, 17.661852], [-0.084714, 2.962414, 0.641411], [-0.090708, 6.455018, 0.455152], [6.096462, 4.780595, 1.756741], [4.855282, 0.677279, 1.577624], [-0.096968, 6.574637, 2.901021], [6.106086, 2.499693, 2.705336], [4.893991, 0.851973, 3.948843], [-0.094007, 4.310408, 3.859203], [1.176361, 8.3522, 13.258135], [6.110839, 4.82442, 13.310727], [4.870633, 2.970255, 12.098723], [4.87567, 6.540896, 12.086079], [6.104006, 4.80575, 10.886402], [-1.311634, 8.319536, 10.885683], [-0.083496, 6.594041, 9.673178], [6.112035, 2.589929, 9.937006], [-1.30914, 8.397124, 8.473742], [4.901043, 4.387915, 8.767502], [6.078734, 2.62249, 7.477705], [6.103346, 6.154852, 7.533484], [-0.094117, 4.398137, 6.293439], [-0.190223, 7.981905, 6.28696], [6.097256, 6.141753, 5.042418], [6.064405, 2.588889, 5.142609]]}}, {"cell": "(10-13) twin boundary with one Ca", "site": "in place of one Co, 0.3 Å from site 1, with like sites only 2.33 Å apart, 11 neighbours at 2.46–2.78 Å and the next at 3.19", "energy_from_the_grain_eV": -0.596, "dft_version": "0.2.0", "k_mesh": [5, 4, 2], "energy_eV": -489311.5857318503, "stress_GPa": [[-1.7885, -0.1064, 0.0013], [-0.1064, -3.5221, -0.2095], [0.0013, -0.2095, -3.9162]], "total_site_moment_bohr_magnetons": 179.77, "start_made_by": "relaxation in the learned potential PET-OMat", "start_angstrom": {"symbols": ["Co", "Co", "Co", "Co", "Co", "Co", "Co", "Co", "Co", "Co", "Co", "Co", "Co", "Co", "Co", "Co", "Co", "Co", "Co", "Co", "Co", "Co", "Co", "Co", "Co", "Co", "Co", "Co", "Co", "Co", "Co", "Co", "Co", "Co", "Co", "Co", "Co", "Co", "Co", "Co", "Co", "Co", "Co", "Co", "Co", "Co", "Co", "Co", "Co", "Co", "Co", "Co", "Co", "Co", "Co", "Co", "Co", "Co", "Co", "Co", "Co", "Co", "Co", "Ca", "Co", "Co", "Co", "Co", "Co", "Co", "Co", "Co", "Co", "Co", "Co", "Co", "Co", "Co", "Co", "Co", "Co", "Co", "Co", "Co", "Co", "Co", "Co", "Co", "Co", "Co", "Co", "Co", "Co", "Co", "Co", "Co"], "cell": [[7.4136, 0.0, 0.0], [-1.2356, 7.573413, 0.0], [-1.215007, 3.408036, 18.323157]], "positions": [[-0.067319, 6.666161, 14.480631], [2.403118, 10.202855, 14.249234], [1.168645, 8.503446, 15.611593], [-0.068346, 4.406419, 15.415716], [2.404513, 10.310558, 16.714137], [1.168076, 6.218114, 16.5449], [-0.069428, 4.543948, 17.850858], [-0.069333, 8.032114, 17.657636], [2.378571, 2.949741, 0.650336], [2.38484, 6.436353, 0.461535], [1.146422, 4.763949, 1.760651], [-0.08785, 0.691049, 1.608297], [2.384563, 6.572403, 2.897175], [1.169436, 2.490544, 2.739611], [-0.084129, 0.782414, 4.079246], [2.355974, 4.375615, 3.821726], [3.64177, 8.370353, 13.221637], [1.163652, 4.845706, 13.308192], [-0.073701, 2.976918, 12.072008], [-0.074961, 6.567504, 12.070628], [1.149429, 4.826099, 10.870159], [1.142394, 8.343506, 10.894285], [2.392338, 6.654757, 9.672586], [1.158031, 2.605773, 9.89904], [1.156422, 8.408994, 8.453734], [-0.084904, 4.373158, 8.721777], [1.195499, 2.688969, 7.454998], [1.115335, 6.171848, 7.565646], [2.334048, 4.540755, 6.378773], [2.396387, 7.765712, 6.374812], [1.137362, 6.136642, 5.032562], [1.037463, 2.659124, 5.114507], [2.404111, 6.663981, 14.48213], [4.876641, 10.202082, 14.247829], [3.638511, 8.502983, 15.612908], [2.402044, 4.404569, 15.414864], [4.874918, 10.309181, 16.711977], [3.639788, 6.217162, 16.544948], [2.405152, 4.543389, 17.848225], [2.404301, 8.030885, 17.662786], [4.861572, 2.947996, 0.649898], [4.856829, 6.438523, 0.46305], [3.622208, 4.754113, 1.779358], [2.384321, 0.671917, 1.587529], [4.867934, 6.569332, 2.894835], [3.62099, 2.484056, 2.653078], [2.322204, 0.698122, 4.007858], [4.890209, 4.379406, 3.826028], [-1.300654, 8.373262, 13.210138], [3.637379, 4.84632, 13.311032], [2.388843, 2.988384, 12.098249], [2.394196, 6.566869, 12.073762], [3.632589, 4.846863, 10.880661], [3.63188, 8.348713, 10.904849], [4.868229, 6.657741, 9.668223], [3.629851, 2.612297, 10.013779], [3.628987, 8.408067, 8.454309], [2.368699, 4.439017, 8.78707], [3.632357, 2.752266, 7.770798], [3.652584, 6.159473, 7.571169], [4.931232, 4.535528, 6.375763], [4.824682, 8.04602, 6.262132], [3.63276, 6.07073, 5.042402], [3.62291, 2.485589, 5.335644], [4.877258, 6.664918, 14.482372], [-0.07071, 10.201949, 14.247825], [-1.302957, 8.503124, 15.607327], [4.875025, 4.405802, 15.416158], [-0.067464, 10.310234, 16.713923], [-1.302708, 6.218942, 16.550666], [4.878736, 4.541637, 17.852399], [4.876452, 8.031439, 17.656822], [-0.08736, 2.948736, 0.67055], [-0.091491, 6.442281, 0.459134], [6.093126, 4.755422, 1.757498], [4.855472, 0.669583, 1.593317], [-0.094167, 6.574382, 2.887984], [6.064592, 2.484028, 2.745923], [4.919559, 0.670677, 4.027754], [-0.091864, 4.372984, 3.833875], [1.17128, 8.372512, 13.216635], [6.110429, 4.845678, 13.309405], [4.877336, 2.989198, 12.100275], [4.875017, 6.567815, 12.073791], [6.109814, 4.824781, 10.872596], [-1.310872, 8.352937, 10.881599], [-0.086271, 6.625861, 9.660456], [6.099053, 2.601437, 9.900724], [-1.312309, 8.443967, 8.448775], [4.89885, 4.441298, 8.783454], [6.064801, 2.678102, 7.453006], [6.111971, 6.235752, 7.522221], [-0.087661, 4.46054, 6.296895], [-0.048673, 8.067836, 6.260985], [6.101231, 6.183726, 5.052804], [6.206679, 2.647062, 5.117213]]}, "relaxed_by_dft_angstrom": {"symbols": ["Co", "Co", "Co", "Co", "Co", "Co", "Co", "Co", "Co", "Co", "Co", "Co", "Co", "Co", "Co", "Co", "Co", "Co", "Co", "Co", "Co", "Co", "Co", "Co", "Co", "Co", "Co", "Co", "Co", "Co", "Co", "Co", "Co", "Co", "Co", "Co", "Co", "Co", "Co", "Co", "Co", "Co", "Co", "Co", "Co", "Co", "Co", "Co", "Co", "Co", "Co", "Co", "Co", "Co", "Co", "Co", "Co", "Co", "Co", "Co", "Co", "Co", "Co", "Ca", "Co", "Co", "Co", "Co", "Co", "Co", "Co", "Co", "Co", "Co", "Co", "Co", "Co", "Co", "Co", "Co", "Co", "Co", "Co", "Co", "Co", "Co", "Co", "Co", "Co", "Co", "Co", "Co", "Co", "Co", "Co", "Co"], "cell": [[7.4136, 0.0, 0.0], [-1.2356, 7.573413, 0.0], [-1.215007, 3.408036, 18.323157]], "positions": [[-0.066987, 6.669156, 14.484219], [2.40247, 10.203785, 14.239725], [1.167918, 8.499653, 15.609324], [-0.068776, 4.4062, 15.412229], [2.404089, 10.297989, 16.720836], [1.167951, 6.214174, 16.541001], [-0.069322, 4.533189, 17.856193], [-0.069123, 8.031108, 17.649477], [2.376335, 2.931527, 0.657119], [2.380686, 6.431664, 0.449891], [1.148208, 4.743876, 1.768368], [-0.093201, 0.692469, 1.605979], [2.386415, 6.53687, 2.900366], [1.163357, 2.485267, 2.732468], [-0.078857, 0.769936, 4.069903], [2.3618, 4.342895, 3.822954], [3.642922, 8.371183, 13.215647], [1.162528, 4.853134, 13.310357], [-0.073289, 2.980793, 12.079975], [-0.07703, 6.582809, 12.076015], [1.148829, 4.833372, 10.880897], [1.132046, 8.346031, 10.878698], [2.395896, 6.675766, 9.661094], [1.15567, 2.619201, 9.914411], [1.172302, 8.439856, 8.404808], [-0.090217, 4.378246, 8.733891], [1.187396, 2.710475, 7.452482], [1.070003, 6.171659, 7.587552], [2.328378, 4.575879, 6.387451], [2.403486, 7.605667, 6.368054], [1.108992, 6.149375, 5.001034], [1.040428, 2.671749, 5.116212], [2.403621, 6.66016, 14.483763], [4.874868, 10.20069, 14.246827], [3.636459, 8.499794, 15.608891], [2.402184, 4.401782, 15.4065], [4.874755, 10.307651, 16.708983], [3.636643, 6.216609, 16.537197], [2.40499, 4.536395, 17.846844], [2.40356, 8.023573, 17.658317], [4.862838, 2.926528, 0.655736], [4.858932, 6.438391, 0.454537], [3.62107, 4.74014, 1.773393], [2.388538, 0.656537, 1.590646], [4.875378, 6.543487, 2.895113], [3.619152, 2.487029, 2.652846], [2.320793, 0.693721, 4.004332], [4.88291, 4.354226, 3.822516], [-1.301576, 8.375331, 13.214876], [3.63757, 4.848432, 13.311493], [2.387547, 3.002483, 12.104911], [2.391207, 6.579265, 12.065292], [3.63332, 4.861698, 10.877418], [3.632747, 8.350538, 10.891838], [4.867635, 6.683606, 9.664571], [3.625965, 2.619655, 10.05775], [3.624757, 8.440891, 8.40425], [2.356094, 4.457893, 8.815386], [3.641855, 2.84149, 7.834755], [3.680763, 6.15409, 7.609877], [4.946269, 4.535711, 6.37778], [4.847005, 8.050997, 6.248868], [3.651215, 6.062638, 5.014269], [3.624984, 2.444059, 5.405172], [4.874657, 6.664985, 14.484609], [-0.071006, 10.201028, 14.246471], [-1.304006, 8.498557, 15.610687], [4.871956, 4.405666, 15.406819], [-0.068483, 10.307173, 16.713383], [-1.304239, 6.209307, 16.550356], [4.874888, 4.533637, 17.849471], [4.872499, 8.033835, 17.643894], [-0.088318, 2.946068, 0.64933], [-0.094124, 6.432953, 0.456315], [6.093261, 4.731765, 1.759219], [4.849909, 0.654758, 1.59061], [-0.100628, 6.56595, 2.864306], [6.058701, 2.476186, 2.742549], [4.925317, 0.66344, 4.021084], [-0.097342, 4.377327, 3.83858], [1.171417, 8.375849, 13.209878], [6.113718, 4.851397, 13.313946], [4.881064, 3.002912, 12.107398], [4.879941, 6.57766, 12.07293], [6.110786, 4.831879, 10.888457], [-1.311219, 8.368168, 10.890471], [-0.086741, 6.637129, 9.659406], [6.094849, 2.610864, 9.915654], [-1.305463, 8.455368, 8.451503], [4.918132, 4.461592, 8.813074], [6.098553, 2.68491, 7.441604], [6.11472, 6.252464, 7.511718], [-0.087987, 4.472367, 6.302355], [-0.068445, 8.085902, 6.253041], [6.098071, 6.203249, 5.046826], [6.214958, 2.646192, 5.110744]]}}, {"cell": "(10-13) twin boundary with one Ca", "site": "in place of one Co, 0.3 Å from site 1, with like sites only 2.33 Å apart, 11 neighbours at 2.45–2.77 Å and the next at 3.21", "energy_from_the_grain_eV": -0.541, "dft_version": "0.2.0", "k_mesh": [5, 4, 2], "energy_eV": -489311.5148944336, "stress_GPa": [[-1.5984, -0.1751, -0.0352], [-0.1751, -3.4706, 1.2795], [-0.0352, 1.2795, -4.203]], "total_site_moment_bohr_magnetons": 179.8, "start_made_by": "relaxation in the learned potential PET-OMat", "start_angstrom": {"symbols": ["Co", "Co", "Co", "Co", "Co", "Co", "Co", "Co", "Co", "Co", "Co", "Co", "Co", "Co", "Co", "Co", "Co", "Co", "Co", "Co", "Co", "Co", "Co", "Co", "Co", "Co", "Co", "Co", "Co", "Co", "Co", "Co", "Co", "Co", "Co", "Co", "Co", "Co", "Co", "Co", "Co", "Co", "Co", "Co", "Co", "Co", "Co", "Co", "Co", "Co", "Co", "Co", "Co", "Co", "Co", "Co", "Co", "Co", "Co", "Co", "Co", "Co", "Co", "Co", "Co", "Co", "Co", "Co", "Co", "Co", "Co", "Co", "Co", "Co", "Co", "Co", "Co", "Co", "Co", "Co", "Co", "Co", "Co", "Co", "Co", "Co", "Co", "Co", "Co", "Co", "Ca", "Co", "Co", "Co", "Co", "Co"], "cell": [[7.4136, 0.0, 0.0], [-1.2356, 7.573413, 0.0], [-1.215007, 3.408036, 18.323157]], "positions": [[-0.064813, 6.658098, 14.491663], [2.400573, 10.195899, 14.257729], [1.168751, 8.504292, 15.617736], [-0.06772, 4.406642, 15.427137], [2.403846, 10.319222, 16.723744], [1.168763, 6.227451, 16.562351], [-0.063058, 4.556851, 17.865005], [-0.063878, 8.050112, 17.669301], [2.385009, 2.967885, 0.676914], [2.381978, 6.464681, 0.474322], [1.158459, 4.790516, 1.775546], [-0.080781, 0.698206, 1.611398], [2.379092, 6.606579, 2.916876], [1.148566, 2.507087, 2.742478], [-0.083987, 0.802026, 4.108688], [2.377866, 4.333821, 3.874578], [3.642395, 8.356093, 13.238773], [1.166881, 4.831284, 13.320917], [-0.068827, 2.962728, 12.102764], [-0.069529, 6.545506, 12.082639], [1.16138, 4.789293, 10.890005], [1.152355, 8.339093, 10.901526], [2.383451, 6.596036, 9.688546], [1.129606, 2.576737, 9.889484], [1.158092, 8.387699, 8.487128], [-0.043422, 4.423752, 8.778399], [1.272478, 2.677736, 7.506157], [1.162447, 6.202834, 7.519468], [2.38319, 4.460111, 6.300619], [2.422614, 8.067512, 6.315516], [1.165391, 6.212704, 5.050187], [1.11402, 2.644806, 5.171902], [2.40312, 6.658547, 14.493333], [4.874684, 10.195743, 14.261667], [3.63898, 8.505639, 15.623356], [2.402808, 4.407007, 15.427631], [4.875893, 10.319271, 16.726358], [3.639588, 6.225621, 16.556507], [2.403648, 4.557079, 17.864677], [2.401121, 8.050217, 17.671309], [4.84347, 2.976843, 0.655496], [4.852431, 6.462355, 0.473755], [3.610309, 4.791989, 1.778653], [2.387745, 0.707244, 1.627423], [4.85728, 6.623226, 2.907464], [3.620941, 2.510221, 2.744285], [2.386967, 0.835627, 4.120679], [4.83788, 4.385972, 3.815593], [-1.30095, 8.356082, 13.233042], [3.635507, 4.831929, 13.320996], [2.397549, 2.959118, 12.077939], [2.393978, 6.546493, 12.084806], [3.62646, 4.799048, 10.886276], [3.624986, 8.325009, 10.923517], [4.860061, 6.600476, 9.680693], [3.648743, 2.583358, 9.897211], [3.554213, 8.294025, 8.55112], [2.387835, 4.412131, 8.761862], [3.52168, 2.691798, 7.51246], [3.615482, 6.153705, 7.536273], [4.803163, 4.536062, 6.218233], [4.865311, 7.788966, 6.201845], [3.585841, 6.15355, 5.00821], [3.654505, 2.653677, 5.171849], [4.876239, 6.656318, 14.493506], [-0.065854, 10.19514, 14.256499], [-1.302284, 8.505173, 15.620856], [4.874382, 4.405163, 15.42783], [-0.066163, 10.317803, 16.721228], [-1.301845, 6.225079, 16.555918], [4.875791, 4.560704, 17.866814], [4.87604, 8.046809, 17.669586], [-0.073439, 2.976829, 0.653806], [-0.081907, 6.462816, 0.473042], [6.094348, 4.804866, 1.766671], [4.848316, 0.696591, 1.616587], [-0.078767, 6.627383, 2.910508], [6.093188, 2.503524, 2.642194], [4.856072, 0.80418, 4.108772], [-0.059687, 4.389797, 3.819358], [1.170539, 8.360301, 13.222601], [6.108617, 4.83045, 13.317816], [4.862898, 2.965038, 12.103804], [4.867788, 6.544608, 12.084595], [6.102211, 4.804194, 10.873243], [-1.3185, 8.320114, 10.914178], [-0.068989, 6.593537, 9.682143], [6.099723, 2.589161, 10.014921], [-1.241628, 8.26371, 8.530581], [4.835799, 4.420907, 8.783568], [6.105191, 2.524237, 7.318636], [6.103797, 6.087701, 7.526726], [-0.01128, 4.534748, 6.223235], [-0.118888, 8.045489, 6.312696], [6.117179, 6.141836, 5.003567], [6.093435, 2.705461, 4.880773]]}, "relaxed_by_dft_angstrom": {"symbols": ["Co", "Co", "Co", "Co", "Co", "Co", "Co", "Co", "Co", "Co", "Co", "Co", "Co", "Co", "Co", "Co", "Co", "Co", "Co", "Co", "Co", "Co", "Co", "Co", "Co", "Co", "Co", "Co", "Co", "Co", "Co", "Co", "Co", "Co", "Co", "Co", "Co", "Co", "Co", "Co", "Co", "Co", "Co", "Co", "Co", "Co", "Co", "Co", "Co", "Co", "Co", "Co", "Co", "Co", "Co", "Co", "Co", "Co", "Co", "Co", "Co", "Co", "Co", "Co", "Co", "Co", "Co", "Co", "Co", "Co", "Co", "Co", "Co", "Co", "Co", "Co", "Co", "Co", "Co", "Co", "Co", "Co", "Co", "Co", "Co", "Co", "Co", "Co", "Co", "Co", "Ca", "Co", "Co", "Co", "Co", "Co"], "cell": [[7.4136, 0.0, 0.0], [-1.2356, 7.573413, 0.0], [-1.215007, 3.408036, 18.323157]], "positions": [[-0.052353, 6.656111, 14.486825], [2.410822, 10.192318, 14.266746], [1.172607, 8.510775, 15.600082], [-0.063403, 4.407854, 15.434842], [2.408771, 10.325384, 16.717926], [1.173282, 6.229449, 16.571112], [-0.05993, 4.565843, 17.860326], [-0.056754, 8.056772, 17.666822], [2.386772, 2.974492, 0.675321], [2.384589, 6.478467, 0.474204], [1.16152, 4.809692, 1.757113], [-0.0744, 0.698672, 1.619691], [2.38016, 6.624858, 2.914158], [1.146135, 2.511789, 2.74022], [-0.090465, 0.843468, 4.143771], [2.374344, 4.334886, 3.863676], [3.665087, 8.341527, 13.252099], [1.169688, 4.823133, 13.322023], [-0.067889, 2.941041, 12.102023], [-0.076654, 6.534696, 12.07801], [1.16017, 4.74789, 10.90108], [1.097863, 8.334904, 10.88579], [2.37008, 6.578781, 9.710909], [1.088867, 2.570025, 9.878974], [1.176071, 8.38338, 8.491082], [-0.069918, 4.405295, 8.774001], [1.29035, 2.67012, 7.501868], [1.15349, 6.226661, 7.523807], [2.382691, 4.477995, 6.299146], [2.405533, 8.093386, 6.321246], [1.167513, 6.227312, 5.061642], [1.138857, 2.663597, 5.175556], [2.412803, 6.655683, 14.491862], [4.88413, 10.192388, 14.268911], [3.643524, 8.508113, 15.622421], [2.406654, 4.407525, 15.435313], [4.879797, 10.323827, 16.725909], [3.645977, 6.227688, 16.557235], [2.40927, 4.568359, 17.857851], [2.402848, 8.056884, 17.671429], [4.839994, 2.999412, 0.649843], [4.854574, 6.468718, 0.479285], [3.61041, 4.810792, 1.764074], [2.390957, 0.725228, 1.626099], [4.860574, 6.646711, 2.911157], [3.625521, 2.518468, 2.741615], [2.38819, 0.853075, 4.119347], [4.825721, 4.39873, 3.796878], [-1.278498, 8.341975, 13.243258], [3.637874, 4.820094, 13.32171], [2.398393, 2.947202, 12.090475], [2.381328, 6.5289, 12.089212], [3.618547, 4.771944, 10.890941], [3.583341, 8.310538, 10.935728], [4.85221, 6.565898, 9.692109], [3.627825, 2.575214, 9.903835], [3.553875, 8.287791, 8.575022], [2.370193, 4.416784, 8.75124], [3.540366, 2.712693, 7.517777], [3.587411, 6.1797, 7.562415], [4.798499, 4.566628, 6.2201], [4.86894, 7.638488, 6.175671], [3.545984, 6.14959, 4.98507], [3.641064, 2.680751, 5.176809], [4.88765, 6.652518, 14.492228], [-0.058211, 10.19212, 14.26084], [-1.299431, 8.50611, 15.618422], [4.878309, 4.402748, 15.441137], [-0.062397, 10.323957, 16.713957], [-1.297379, 6.225973, 16.558165], [4.879489, 4.572297, 17.875136], [4.880236, 8.048864, 17.671952], [-0.065108, 3.000346, 0.646749], [-0.077771, 6.468592, 0.478908], [6.096282, 4.822435, 1.770019], [4.842937, 0.698688, 1.626317], [-0.078127, 6.654928, 2.910972], [6.094829, 2.501054, 2.613787], [4.865137, 0.839929, 4.142], [-0.040381, 4.401258, 3.799909], [1.195084, 8.353992, 13.215294], [6.113544, 4.818935, 13.317045], [4.862035, 2.945592, 12.106603], [4.859097, 6.524802, 12.09074], [6.094201, 4.767148, 10.893274], [-1.365616, 8.310053, 10.924541], [-0.062691, 6.542936, 9.679507], [6.069882, 2.572172, 10.003393], [-1.211787, 8.245038, 8.555658], [4.838931, 4.400377, 8.778525], [6.117911, 2.46275, 7.258558], [6.110126, 6.096953, 7.542541], [-0.001229, 4.538141, 6.229243], [-0.099547, 8.054199, 6.317586], [6.143248, 6.134254, 4.965331], [6.093696, 2.795463, 4.82924]]}}, {"cell": "clean Σ7(0001) twist boundary", "dft_version": "0.2.0", "k_mesh": [5, 5, 2], "energy_eV": -431046.17620130535, "stress_GPa": [[-1.3442, -0.006, 0.0108], [-0.006, -1.329, -0.0313], [0.0108, -0.0313, -3.2466]], "total_site_moment_bohr_magnetons": 160.09, "start_made_by": "relaxation in the learned potential PET-OMat", "start_angstrom": {"symbols": ["Co", "Co", "Co", "Co", "Co", "Co", "Co", "Co", "Co", "Co", "Co", "Co", "Co", "Co", "Co", "Co", "Co", "Co", "Co", "Co", "Co", "Co", "Co", "Co", "Co", "Co", "Co", "Co", "Co", "Co", "Co", "Co", "Co", "Co", "Co", "Co", "Co", "Co", "Co", "Co", "Co", "Co", "Co", "Co", "Co", "Co", "Co", "Co", "Co", "Co", "Co", "Co", "Co", "Co", "Co", "Co", "Co", "Co", "Co", "Co", "Co", "Co", "Co", "Co", "Co", "Co", "Co", "Co", "Co", "Co", "Co", "Co", "Co", "Co", "Co", "Co", "Co", "Co", "Co", "Co", "Co", "Co", "Co", "Co"], "cell": [[6.178, 2.140122, 0.0], [1.2356, 6.420366, 0.0], [1.2356, -3.56687, 24.167073]], "positions": [[3.109958, 3.232717, 21.205928], [8.099019, 4.728176, 19.216501], [3.102737, -1.06841, 21.168282], [1.842533, -1.735277, 19.167559], [4.30839, 1.082923, 21.205928], [3.066512, 0.329176, 19.167559], [5.570951, 3.195693, 21.205928], [4.329766, 2.503778, 19.193029], [5.565366, -1.063092, 21.180393], [5.607125, 4.547676, 19.216501], [6.792076, 1.072266, 21.168282], [5.461155, 0.375604, 19.216501], [8.036886, 3.227232, 21.168282], [6.844653, 2.497068, 19.167559], [0.62075, 0.366037, 1.018913], [8.038783, 4.641519, 23.182431], [1.853599, 2.504658, 1.017459], [1.856845, -1.771724, 23.183884], [3.093213, 4.64079, 1.018913], [3.09092, 0.359794, 23.183884], [4.332936, 6.784751, 1.018913], [4.329766, 2.503778, 23.198662], [4.329766, 2.503778, 1.002681], [4.326596, -1.777195, 23.182431], [5.568612, 4.647761, 1.017459], [5.56632, 0.366766, 23.182431], [6.802687, 6.77928, 1.017459], [6.805933, 2.502897, 23.183884], [0.560513, 0.27938, 4.984842], [5.549575, 1.774838, 2.995415], [1.814879, 2.510487, 5.033784], [0.622646, 1.780323, 3.033061], [3.198378, 4.631952, 4.984842], [1.867456, 3.935289, 3.033061], [3.052408, 0.459879, 4.984842], [3.094166, 6.070648, 3.02095], [4.329766, 2.503778, 5.008314], [3.088582, 1.811862, 2.995415], [5.593021, 4.678379, 5.033784], [4.351142, 3.924633, 2.995415], [6.816999, 6.742833, 5.033784], [5.556796, 6.075965, 3.033061], [1.35106, -1.677017, 15.078952], [6.196111, 0.234161, 17.068379], [4.862754, 3.838095, 15.116598], [3.460077, 3.582513, 17.117321], [7.140845, 2.893567, 15.078952], [5.698824, 2.717583, 17.117321], [3.261794, -0.125582, 15.078952], [1.858566, -0.349718, 17.091851], [6.800966, 5.357274, 15.104486], [4.126539, -1.165478, 17.068379], [2.90772, 2.2982, 15.116598], [7.609048, 4.162406, 17.068379], [5.218825, 1.375039, 15.116598], [3.830398, 1.211237, 17.117321], [2.564355, 4.742569, 11.098894], [6.095178, 0.264987, 13.102449], [4.855951, 3.824851, 11.100347], [3.448776, 3.620003, 13.100996], [7.151322, 2.913273, 11.098894], [5.736941, 2.708625, 13.100996], [3.273622, -0.144509, 11.098894], [1.858566, -0.349718, 13.086218], [6.800966, 5.357274, 11.115126], [5.38591, 5.152064, 13.102449], [2.922591, 2.298931, 11.100347], [1.508211, 2.094282, 13.102449], [5.210756, 1.387552, 11.100347], [3.803581, 1.182705, 13.100996], [2.463421, 4.773394, 7.132964], [7.308473, 6.684573, 9.122391], [4.829134, 3.796319, 7.084023], [3.440708, 3.632517, 9.084745], [1.050484, 0.84515, 7.132964], [5.751812, 2.709356, 9.084745], [4.532993, 6.173033, 7.132964], [1.858566, -0.349718, 9.096857], [6.800966, 5.357274, 7.109492], [5.397738, 5.133138, 9.122391], [2.960709, 2.289972, 7.084023], [1.518688, 2.113989, 9.122391], [5.199456, 1.425042, 7.084023], [3.796779, 1.169461, 9.084745]]}, "relaxed_by_dft_angstrom": {"symbols": ["Co", "Co", "Co", "Co", "Co", "Co", "Co", "Co", "Co", "Co", "Co", "Co", "Co", "Co", "Co", "Co", "Co", "Co", "Co", "Co", "Co", "Co", "Co", "Co", "Co", "Co", "Co", "Co", "Co", "Co", "Co", "Co", "Co", "Co", "Co", "Co", "Co", "Co", "Co", "Co", "Co", "Co", "Co", "Co", "Co", "Co", "Co", "Co", "Co", "Co", "Co", "Co", "Co", "Co", "Co", "Co", "Co", "Co", "Co", "Co", "Co", "Co", "Co", "Co", "Co", "Co", "Co", "Co", "Co", "Co", "Co", "Co", "Co", "Co", "Co", "Co", "Co", "Co", "Co", "Co", "Co", "Co", "Co", "Co"], "cell": [[6.178, 2.140122, 0.0], [1.2356, 6.420366, 0.0], [1.2356, -3.56687, 24.167073]], "positions": [[3.113488, 3.237392, 21.178122], [8.104955, 4.732617, 19.207993], [3.109112, -1.064983, 21.14821], [1.845696, -1.74068, 19.164713], [4.302576, 1.083643, 21.178122], [3.06961, 0.334617, 19.164713], [5.573234, 3.190298, 21.178122], [4.329766, 2.503778, 19.206269], [5.565366, -1.063092, 21.175832], [5.608003, 4.540315, 19.207993], [6.791856, 1.065032, 21.14821], [5.454341, 0.378523, 19.207993], [8.030731, 3.231041, 21.14821], [6.838393, 2.497031, 19.164713], [0.619379, 0.366729, 1.002921], [8.040153, 4.640826, 23.198422], [1.853692, 2.502887, 0.995248], [1.855358, -1.77269, 23.206095], [3.093298, 4.639257, 1.002921], [3.0925, 0.358989, 23.206095], [4.334221, 6.785591, 1.002921], [4.329766, 2.503778, 23.218346], [4.329766, 2.503778, 0.982997], [4.325311, -1.778036, 23.198422], [5.567032, 4.648567, 0.995248], [5.566234, 0.368299, 23.198422], [6.804175, 6.780246, 0.995248], [6.805841, 2.504668, 23.206095], [0.554578, 0.274939, 4.99335], [5.546044, 1.770163, 3.023222], [1.821139, 2.510525, 5.03663], [0.628802, 1.776515, 3.053133], [3.205192, 4.629032, 4.99335], [1.867677, 3.942524, 3.053133], [3.051529, 0.467241, 4.99335], [3.094166, 6.070648, 3.025511], [4.329766, 2.503778, 4.995074], [3.086298, 1.817257, 3.023222], [5.589923, 4.672939, 5.03663], [4.356956, 3.923913, 3.023222], [6.813837, 6.748235, 5.03663], [5.55042, 6.072539, 3.053133], [1.356725, -1.678507, 15.106758], [6.203522, 0.234343, 17.076887], [4.869883, 3.839346, 15.13667], [3.459219, 3.588715, 17.120167], [7.136722, 2.889405, 15.106758], [5.704623, 2.715225, 17.120167], [3.260251, -0.119931, 15.106758], [1.858566, -0.349718, 17.078611], [6.800966, 5.357274, 15.109048], [4.122676, -1.15915, 17.076887], [2.903072, 2.303748, 15.13667], [7.6055, 4.155896, 17.076887], [5.216344, 1.368239, 15.13667], [3.825457, 1.207394, 17.120167], [2.563706, 4.741177, 11.114885], [6.095826, 0.266379, 13.086458], [4.854928, 3.8263, 11.122559], [3.44701, 3.619842, 13.078785], [7.15044, 2.914531, 11.114885], [5.737685, 2.710235, 13.078785], [3.275152, -0.144374, 11.114885], [1.858566, -0.349718, 13.066533], [6.800966, 5.357274, 11.13481], [5.384381, 5.15193, 13.086458], [2.921848, 2.29732, 11.122559], [1.509092, 2.093025, 13.086458], [5.212523, 1.387713, 11.122559], [3.804604, 1.181256, 13.078785], [2.45601, 4.773212, 7.124457], [7.302807, 6.686062, 9.094585], [4.834076, 3.800162, 7.081176], [3.443188, 3.639317, 9.064674], [1.054032, 0.851659, 7.124457], [5.756461, 2.703808, 9.064674], [4.536856, 6.166706, 7.124457], [1.858566, -0.349718, 9.092295], [6.800966, 5.357274, 7.122733], [5.399281, 5.127486, 9.094585], [2.95491, 2.292331, 7.081176], [1.52281, 2.118151, 9.094585], [5.200313, 1.418841, 7.081176], [3.78965, 1.168209, 9.064674]]}}, {"cell": "Σ7(0001) twist boundary with one Ca", "site": "in place of one Co, 0.4 Å from site 1, with like sites only 2.26 Å apart, 10 neighbours at 2.41–2.72 Å and the next at 3.13", "energy_from_the_grain_eV": -1.041, "dft_version": "0.2.0", "k_mesh": [5, 5, 2], "energy_eV": -427734.1114657747, "stress_GPa": [[-3.9772, 0.0049, 0.027], [0.0049, -3.9701, 0.0024], [0.027, 0.0024, -5.9256]], "total_site_moment_bohr_magnetons": 156.63, "start_made_by": "relaxation in the learned potential PET-OMat", "start_angstrom": {"symbols": ["Co", "Co", "Co", "Co", "Co", "Co", "Co", "Co", "Co", "Co", "Co", "Co", "Co", "Co", "Co", "Co", "Co", "Co", "Co", "Co", "Co", "Co", "Co", "Co", "Co", "Co", "Co", "Co", "Ca", "Co", "Co", "Co", "Co", "Co", "Co", "Co", "Co", "Co", "Co", "Co", "Co", "Co", "Co", "Co", "Co", "Co", "Co", "Co", "Co", "Co", "Co", "Co", "Co", "Co", "Co", "Co", "Co", "Co", "Co", "Co", "Co", "Co", "Co", "Co", "Co", "Co", "Co", "Co", "Co", "Co", "Co", "Co", "Co", "Co", "Co", "Co", "Co", "Co", "Co", "Co", "Co", "Co", "Co", "Co"], "cell": [[6.178, 2.140122, 0.0], [1.2356, 6.420366, 0.0], [1.2356, -3.56687, 24.167073]], "positions": [[3.276504, 3.426429, 21.15914], [8.23851, 4.888467, 19.163675], [3.292201, -0.875651, 21.149838], [2.062702, -1.609923, 19.169339], [4.478503, 1.281519, 21.142104], [3.205401, 0.490657, 19.208618], [5.739247, 3.402014, 21.13322], [4.46921, 2.705517, 19.185424], [5.755578, -0.837065, 21.165352], [5.852306, 4.821464, 19.202954], [6.995581, 1.275327, 21.140954], [5.700772, 0.673901, 19.202954], [8.200398, 3.43898, 21.140954], [6.97351, 2.70834, 19.160309], [0.800402, 0.568951, 0.975221], [8.217296, 4.847832, 23.176912], [2.040592, 2.717142, 0.946096], [2.035629, -1.573318, 23.183131], [3.280615, 4.838997, 0.952315], [3.271562, 0.566625, 23.168555], [4.516718, 6.997389, 0.948563], [4.508278, 2.708849, 23.180604], [4.497889, 2.705823, 0.948623], [4.509501, -1.574879, 23.162336], [5.7323, 4.851287, 0.942344], [5.744864, 0.572796, 23.162336], [6.984693, 6.979688, 0.942344], [6.97968, 2.710151, 23.16877], [0.795838, 0.563817, 5.170045], [5.69445, 1.963282, 2.931918], [2.060981, 2.847584, 4.994964], [0.8076, 2.044727, 2.924184], [3.391633, 4.76098, 5.000629], [2.058996, 4.193959, 2.999899], [3.407516, 0.621926, 5.000826], [3.319495, 6.248772, 2.90867], [4.379382, 2.653823, 4.97888], [3.215307, 1.99314, 3.007633], [5.633265, 4.937187, 4.995161], [4.548368, 4.090077, 3.007633], [6.948997, 6.853594, 4.995161], [5.737796, 6.271824, 2.976172], [1.173552, -1.870531, 15.157833], [5.963078, -0.044897, 17.088012], [4.693083, 3.61122, 15.1501], [3.272119, 3.427959, 17.129706], [6.975651, 2.704219, 15.127037], [5.609541, 2.484823, 17.119806], [3.0923, -0.318616, 15.148225], [1.68135, -0.512821, 17.103722], [6.606687, 5.139636, 15.124978], [3.867798, -1.442024, 17.088012], [2.724831, 2.109522, 15.1501], [7.472678, 4.004147, 17.125471], [5.058306, 1.162851, 15.140492], [3.693446, 1.054245, 17.082347], [2.377638, 4.519705, 11.166322], [5.924493, 0.057591, 13.128548], [4.671352, 3.648354, 11.172543], [3.271208, 3.421594, 13.119555], [6.978891, 2.709638, 11.171446], [5.564437, 2.508201, 13.104743], [3.110392, -0.345414, 11.172177], [1.684567, -0.557207, 13.10727], [6.617609, 5.163282, 11.17587], [5.209351, 4.948798, 13.128548], [2.767515, 2.095653, 11.172543], [1.335939, 1.894257, 13.110963], [5.036613, 1.167448, 11.178398], [3.627615, 0.978442, 13.122328], [2.337269, 4.542673, 7.088647], [7.136218, 6.506783, 9.093335], [4.712965, 3.668972, 7.094311], [3.275454, 3.428556, 9.080673], [0.805322, 0.574768, 7.53231], [5.497244, 2.493149, 9.206512], [4.305647, 6.013035, 7.087911], [1.726953, -0.614834, 9.222025], [6.686973, 5.15405, 7.10966], [5.246084, 4.944123, 9.093335], [2.760418, 2.059644, 7.094311], [1.367893, 1.965198, 9.198778], [5.009015, 1.22577, 7.093575], [3.603363, 0.949064, 9.101069]]}, "relaxed_by_dft_angstrom": {"symbols": ["Co", "Co", "Co", "Co", "Co", "Co", "Co", "Co", "Co", "Co", "Co", "Co", "Co", "Co", "Co", "Co", "Co", "Co", "Co", "Co", "Co", "Co", "Co", "Co", "Co", "Co", "Co", "Co", "Ca", "Co", "Co", "Co", "Co", "Co", "Co", "Co", "Co", "Co", "Co", "Co", "Co", "Co", "Co", "Co", "Co", "Co", "Co", "Co", "Co", "Co", "Co", "Co", "Co", "Co", "Co", "Co", "Co", "Co", "Co", "Co", "Co", "Co", "Co", "Co", "Co", "Co", "Co", "Co", "Co", "Co", "Co", "Co", "Co", "Co", "Co", "Co", "Co", "Co", "Co", "Co", "Co", "Co", "Co", "Co"], "cell": [[6.178, 2.140122, 0.0], [1.2356, 6.420366, 0.0], [1.2356, -3.56687, 24.167073]], "positions": [[3.270718, 3.420028, 21.164864], [8.242433, 4.884249, 19.156402], [3.285075, -0.877476, 21.164031], [2.052946, -1.61695, 19.153113], [4.485558, 1.275074, 21.165911], [3.201366, 0.474972, 19.202792], [5.728555, 3.399834, 21.151983], [4.459231, 2.711047, 19.157387], [5.748933, -0.841215, 21.163404], [5.855651, 4.828612, 19.202256], [7.001607, 1.277651, 21.150291], [5.698552, 0.67193, 19.204833], [8.203486, 3.440499, 21.150588], [6.979374, 2.705337, 19.181299], [0.79939, 0.566783, 1.009519], [8.213956, 4.84358, 23.173992], [2.041922, 2.713442, 0.959757], [2.032792, -1.573468, 23.173991], [3.273594, 4.837823, 0.958972], [3.268419, 0.564852, 23.137047], [4.520844, 7.002257, 0.958932], [4.507864, 2.708268, 23.174082], [4.497369, 2.708882, 0.959052], [4.507987, -1.575216, 23.136883], [5.722289, 4.851427, 0.959004], [5.742187, 0.568152, 23.136874], [6.983695, 6.967124, 0.959294], [6.977607, 2.705732, 23.157753], [0.805065, 0.571224, 5.16031], [5.677027, 1.96347, 2.894354], [2.058673, 2.848179, 5.016643], [0.806861, 2.068672, 2.894609], [3.383388, 4.763308, 5.016179], [2.069486, 4.216947, 2.99896], [3.407176, 0.607883, 5.003213], [3.332469, 6.232423, 2.893964], [4.381391, 2.6592, 5.01287], [3.184042, 1.98124, 3.000765], [5.647547, 4.945033, 5.000513], [4.562553, 4.066189, 2.999949], [6.948969, 6.858328, 4.997533], [5.742682, 6.274672, 2.962543], [1.172877, -1.859507, 15.142962], [5.954787, -0.047002, 17.086451], [4.692098, 3.606436, 15.144812], [3.275777, 3.422914, 17.108482], [6.981097, 2.711073, 15.1192], [5.613993, 2.495539, 17.130351], [3.09896, -0.319503, 15.127306], [1.674689, -0.50447, 17.126222], [6.605972, 5.14417, 15.129455], [3.871542, -1.43891, 17.083988], [2.724376, 2.105424, 15.144281], [7.477233, 4.002021, 17.126598], [5.063518, 1.168664, 15.129703], [3.706518, 1.058737, 17.086328], [2.374415, 4.519913, 11.15742], [5.92423, 0.058694, 13.138724], [4.674297, 3.654064, 11.156896], [3.275114, 3.423978, 13.13084], [6.98101, 2.710274, 11.155144], [5.562088, 2.512279, 13.106896], [3.105482, -0.329468, 11.16949], [1.684636, -0.559697, 13.106885], [6.609355, 5.153803, 11.169017], [5.213367, 4.952048, 13.138631], [2.774235, 2.096038, 11.156677], [1.341869, 1.89853, 13.106783], [5.050748, 1.166278, 11.168638], [3.629093, 0.981279, 13.13852], [2.344819, 4.542357, 7.090777], [7.138459, 6.52111, 9.104581], [4.709138, 3.661764, 7.094248], [3.272941, 3.422002, 9.064125], [0.800975, 0.564153, 7.572937], [5.479222, 2.496536, 9.223822], [4.3078, 6.013344, 7.089421], [1.737117, -0.624167, 9.224002], [6.687524, 5.159996, 7.090947], [5.259608, 4.946642, 9.105826], [2.762945, 2.055031, 7.096056], [1.367445, 1.973186, 9.224], [5.000406, 1.228018, 7.088051], [3.600418, 0.93946, 9.106103]]}}], "run_times": ["r²SCAN lattice constants in the DFT code (2 atoms): 114 s on 16 vCPUs (AMD EPYC).", "r²SCAN equation of state in the DFT code (2 atoms): 35 s on 16 vCPUs (AMD EPYC).", "vibrations with the learned potential PET-OMat (96 atoms): 72 s on 16 vCPUs (AMD EPYC).", "search for sites, and vibrations, with the learned potential PET-OMat, 4 runs (80 to 96 atoms): 93 to 316 s each on 16 vCPUs (AMD EPYC, Intel Xeon).", "r²SCAN relaxation, 11 runs (80 to 96 atoms): 153 to 10,388 s each on 60 vCPUs (AMD EPYC, Intel Xeon).", "search for the boundary's structure with the learned potential PET-OMat, 3 runs (80 to 96 atoms): 78 to 117 s each on 16 vCPUs (Intel Xeon).", "r²SCAN relaxation (84 atoms): 2,105 s on 16 vCPUs (Intel Xeon)."]}